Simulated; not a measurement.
{"material": "Cl in Ti at 800 K", "family": "solutes at the grain boundaries of liners, plugs and other chip metals", "design": {"metal": "Ti", "solute": "Cl", "kelvin": 800}, "subject": "A solute's segregation to high-angle grain boundaries of a metal", "method": "The DFT code: r²SCAN with PAW at 420 eV and Gaussian smearing of 0.2 eV, extrapolated to none, with spin where the host is Co, and a starting spin on solutes that may keep one. One solute lies in a crystal of 96 to 128 atoms, or at one of three high-angle boundaries in a periodic bicrystal of 80 to 112. The learned potential PET-OMat (or PET-MAD, for Ti, and for O and F in Co, Mo and W) picks up to four sites at each, and DFT relaxes them. The boundaries' widths, the harmonic vibrations and the thermal expansion come from such a potential. White and Coghlan's isotherm combines the sites. Each energy is corrected, from DFT's stress, for the strain that the cell would release if the grain could swell or the boundary widen. The boundary's stiffness is the potential's.", "check_against_measurements": {"summary": "No usable free energy of one solute was found measured in any of these metals, so the checks are on others. On fourteen pairs in Cu, Ni, Al, Pt and Nb, the change between two solutes was 0.28 eV off, against 0.46 for predicting no change, and on ten in Fe it was 0.55 against 0.35, mostly since P and S were 1.1 and 0.7 eV too strong, with nearly every large change in the right direction. The measured values were about 0.6 of ours, so the error grows with the strength. Four pairs in hcp metals were checked, which is too few for a verdict. Ca and Y in Mg (−0.37 and −0.25 eV) were near the −0.32 and −0.27 that we derived from single boundaries' profiles (Mouhib 2024, whose own value from the peak is about −0.16, and Robson 2016). Co and Cr in Zr were too strong by 1.2 and 0.5 eV, against tracer diffusion's −0.07 and 0 (Corvalán Moya 2007), and the cause is unchecked. In an as-grown Ru film, which needn't be at equilibrium, one impurity that segregates in our calculation wasn't enriched at the boundaries (Wang and co-workers). Nothing checks the deepest site or the added volume, and the clean boundaries' energies, which the reports print, failed a check against hot metals, by threefold in W and Mo.", "properties": {"free energy of segregation to the boundaries": {"bar": "unchecked", "least_change_taken_as_resolved": "0.7 eV"}}, "failed": {"a clean boundary's energy": "an error in a change of 0.60 in the logarithm, against a bar of 0.30 and 0.50 for predicting no change"}}, "limits": "Three ordered boundaries stand for a polycrystal's. The sites fill independently, so solutes neither attract nor repel one another, beyond their own images 5 to 10 Å away. Whether the solute would dissolve or precipitate isn't tested. A site is set aside if the boundary rebuilds around it and stays so without the solute. In the small cell one grain can slide about 1 Å towards a solute. Such sites are kept, and their number is rough. A solute with no preference comes out near −0.05 eV, since the sites that are counted can make several monolayers. The boundaries in Ti, hcp Co and Au include twins or other boundaries of low energy, since some that are more general rebuild in the potential. r²SCAN in the DFT code gives hcp Co a fault of −75 mJ/m², against a measured 27 (Korner 1983), and magnetises Pd, which is held nonmagnetic here. The causes are unchecked. A solute with spin starts from one state in each cell, and no lower one is sought. In test cells of non-magnetic metals, of which only Cu's had a grain boundary, other starts lowered none by more than 0.13 eV, except Co in Au (0.7 eV). At the twist boundaries of Ti and hcp Co, the k-mesh lacks some of the cell's symmetry along its long axis, which the DFT code may warn of. The effect wasn't measured.", "values": [{"property": "volume that one dissolved atom adds", "value": 17.398, "unit": "Å³"}, {"property": "free energy of segregation to the boundaries", "value": -0.31, "unit": "eV"}, {"property": "segregation energy at the deepest site that was calculated", "value": -0.289, "unit": "eV"}], "free_energy_of_segregation_eV_by_kelvin": {"400": -0.262, "500": -0.269, "600": -0.28, "700": -0.294, "800": -0.31, "900": -0.327}, "report": "Ti is hcp here, with a = 2.935 Å, c = 4.637 Å and a bulk modulus of 118 GPa.\nIn the grain, Cl (interstitial, 6 neighbours at 2.28 Å and the next at 3.61) changes the volume by +17.40 Å³, or +101% of one Ti atom's. The learned potential PET-MAD relaxed that cell, and r²SCAN relaxed it further.\nThe energy to move one Cl from the grain to each site, without vibrations, so that a negative one attracts it. The learned potential PET-MAD picked and first relaxed these sites, and r²SCAN in the DFT code relaxed them further wherever its forces asked for that. A site's number names a place in that clean boundary, and is the same for every solute in this metal. Its count can take in other sites that are nearly alike.\n  Σ13(31-40) tilt, clean 0.84 J/m² at 0 K:\n    -0.25 eV, counted as 2.0 sites/nm² (interstitial, 7 neighbours at 2.40–2.54 Å and the next at 3.16)\n    -0.22 eV, counted as 2.0 sites/nm² (interstitial, with like sites only 2.90 Å apart, 6 neighbours at 2.28–2.33 Å and the next at 3.48)\n    -0.22 eV, counted as 2.0 sites/nm² (interstitial, 8 neighbours at 2.39–2.64 Å and the next at 3.44)\n    +0.11 eV, counted as 2.0 sites/nm² (in place of one Ti, 0.8 Å from site 1, 6 neighbours at 2.37–2.55 Å and the next at 3.24)\n  (10-11) twin, clean 0.12 J/m² at 0 K:\n    -0.29 eV, counted as 3.2 sites/nm² (interstitial, with like sites only 2.92 Å apart, 6 neighbours at 2.29–2.30 Å and the next at 3.51)\n    -0.20 eV, counted as 6.4 sites/nm² (interstitial, with like sites only 2.94 Å apart, 6 neighbours at 2.28–2.31 Å and the next at 3.49)\n    -0.10 eV, counted as 12.9 sites/nm² (interstitial, with like sites only 2.94 Å apart, 6 neighbours at 2.26–2.35 Å and the next at 3.43)\n    +0.32 eV, counted as 6.4 sites/nm² (in place of one Ti, 1.3 Å from site 2, with like sites only 2.94 Å apart, 5 neighbours at 2.31–2.39 Å and the next at 3.29)\n  Σ7(0001) twist, clean 0.39 J/m² at 0 K:\n    -0.27 eV, counted as 3.8 sites/nm² (interstitial, 6 neighbours at 2.29–2.30 Å and the next at 3.52)\n    -0.24 eV, counted as 28.7 sites/nm² (interstitial, 6 neighbours at 2.29–2.30 Å and the next at 3.60)\n    -0.08 eV, counted as 7.7 sites/nm² (interstitial, with like sites only 2.94 Å apart, 6 neighbours at 2.28–2.30 Å and the next at 3.58)\n    +0.20 eV, counted as 3.8 sites/nm² (in place of one Ti, with the grains slid, 7 neighbours at 2.47–2.75 Å and the next at 3.38)\nTo the three boundaries together, at 800 K and a quarter of a monolayer, the free energy of segregation is -0.31 eV. It would be -0.26 without the vibrations and thermal expansion, which are the learned potential's, on the structures that it relaxed.", "cells": [{"cell": "clean grain", "k_mesh": [5, 5, 4], "energy_eV": -240419.26746947475, "stress_GPa": [[-0.0823, -0.0, 0.0], [-0.0, -0.0823, 0.0], [0.0, 0.0, -0.0944]], "total_site_moment_bohr_magnetons": 0.0, "start_made_by": "the ideal lattice", "start_angstrom": {"symbols": ["Ti", "Ti", "Ti", "Ti", "Ti", "Ti", "Ti", "Ti", "Ti", "Ti", "Ti", "Ti", "Ti", "Ti", "Ti", "Ti", "Ti", "Ti", "Ti", "Ti", "Ti", "Ti", "Ti", "Ti", "Ti", "Ti", "Ti", "Ti", "Ti", "Ti", "Ti", "Ti", "Ti", "Ti", "Ti", "Ti", "Ti", "Ti", "Ti", "Ti", "Ti", "Ti", "Ti", "Ti", "Ti", "Ti", "Ti", "Ti", "Ti", "Ti", "Ti", "Ti", "Ti", "Ti", "Ti", "Ti", "Ti", "Ti", "Ti", "Ti", "Ti", "Ti", "Ti", "Ti", "Ti", "Ti", "Ti", "Ti", "Ti", "Ti", "Ti", "Ti", "Ti", "Ti", "Ti", "Ti", "Ti", "Ti", "Ti", "Ti", "Ti", "Ti", "Ti", "Ti", "Ti", "Ti", "Ti", "Ti", "Ti", "Ti", "Ti", "Ti", "Ti", "Ti", "Ti", "Ti"], "cell": [[11.7404, 0.0, 0.0], [-5.8702, 10.167485, 0.0], [0.0, 0.0, 13.9107]], "positions": [[0.0, 0.0, 0.0], [0.0, 1.694581, 2.31845], [0.0, 0.0, 4.6369], [0.0, 1.694581, 6.95535], [0.0, 0.0, 9.2738], [0.0, 1.694581, 11.59225], [-1.46755, 2.541871, 0.0], [-1.46755, 4.236452, 2.31845], [-1.46755, 2.541871, 4.6369], [-1.46755, 4.236452, 6.95535], [-1.46755, 2.541871, 9.2738], [-1.46755, 4.236452, 11.59225], [-2.9351, 5.083742, 0.0], [-2.9351, 6.778323, 2.31845], [-2.9351, 5.083742, 4.6369], [-2.9351, 6.778323, 6.95535], [-2.9351, 5.083742, 9.2738], [-2.9351, 6.778323, 11.59225], [-4.40265, 7.625613, 0.0], [-4.40265, 9.320194, 2.31845], [-4.40265, 7.625613, 4.6369], [-4.40265, 9.320194, 6.95535], [-4.40265, 7.625613, 9.2738], [-4.40265, 9.320194, 11.59225], [2.9351, 0.0, 0.0], [2.9351, 1.694581, 2.31845], [2.9351, 0.0, 4.6369], [2.9351, 1.694581, 6.95535], [2.9351, 0.0, 9.2738], [2.9351, 1.694581, 11.59225], [1.46755, 2.541871, 0.0], [1.46755, 4.236452, 2.31845], [1.46755, 2.541871, 4.6369], [1.46755, 4.236452, 6.95535], [1.46755, 2.541871, 9.2738], [1.46755, 4.236452, 11.59225], [0.0, 5.083742, 0.0], [0.0, 6.778323, 2.31845], [0.0, 5.083742, 4.6369], [0.0, 6.778323, 6.95535], [0.0, 5.083742, 9.2738], [0.0, 6.778323, 11.59225], [-1.46755, 7.625613, 0.0], [-1.46755, 9.320194, 2.31845], [-1.46755, 7.625613, 4.6369], [-1.46755, 9.320194, 6.95535], [-1.46755, 7.625613, 9.2738], [-1.46755, 9.320194, 11.59225], [5.8702, 0.0, 0.0], [5.8702, 1.694581, 2.31845], [5.8702, 0.0, 4.6369], [5.8702, 1.694581, 6.95535], [5.8702, 0.0, 9.2738], [5.8702, 1.694581, 11.59225], [4.40265, 2.541871, 0.0], [4.40265, 4.236452, 2.31845], [4.40265, 2.541871, 4.6369], [4.40265, 4.236452, 6.95535], [4.40265, 2.541871, 9.2738], [4.40265, 4.236452, 11.59225], [2.9351, 5.083742, 0.0], [2.9351, 6.778323, 2.31845], [2.9351, 5.083742, 4.6369], [2.9351, 6.778323, 6.95535], [2.9351, 5.083742, 9.2738], [2.9351, 6.778323, 11.59225], [1.46755, 7.625613, 0.0], [1.46755, 9.320194, 2.31845], [1.46755, 7.625613, 4.6369], [1.46755, 9.320194, 6.95535], [1.46755, 7.625613, 9.2738], [1.46755, 9.320194, 11.59225], [8.8053, 0.0, 0.0], [8.8053, 1.694581, 2.31845], [8.8053, 0.0, 4.6369], [8.8053, 1.694581, 6.95535], [8.8053, 0.0, 9.2738], [8.8053, 1.694581, 11.59225], [7.33775, 2.541871, 0.0], [7.33775, 4.236452, 2.31845], [7.33775, 2.541871, 4.6369], [7.33775, 4.236452, 6.95535], [7.33775, 2.541871, 9.2738], [7.33775, 4.236452, 11.59225], [5.8702, 5.083742, 0.0], [5.8702, 6.778323, 2.31845], [5.8702, 5.083742, 4.6369], [5.8702, 6.778323, 6.95535], [5.8702, 5.083742, 9.2738], [5.8702, 6.778323, 11.59225], [4.40265, 7.625613, 0.0], [4.40265, 9.320194, 2.31845], [4.40265, 7.625613, 4.6369], [4.40265, 9.320194, 6.95535], [4.40265, 7.625613, 9.2738], [4.40265, 9.320194, 11.59225]]}, "relaxed_by_dft_angstrom": {"symbols": ["Ti", "Ti", "Ti", "Ti", "Ti", "Ti", "Ti", "Ti", "Ti", "Ti", "Ti", "Ti", "Ti", "Ti", "Ti", "Ti", "Ti", "Ti", "Ti", "Ti", "Ti", "Ti", "Ti", "Ti", "Ti", "Ti", "Ti", "Ti", "Ti", "Ti", "Ti", "Ti", "Ti", "Ti", "Ti", "Ti", "Ti", "Ti", "Ti", "Ti", "Ti", "Ti", "Ti", "Ti", "Ti", "Ti", "Ti", "Ti", "Ti", "Ti", "Ti", "Ti", "Ti", "Ti", "Ti", "Ti", "Ti", "Ti", "Ti", "Ti", "Ti", "Ti", "Ti", "Ti", "Ti", "Ti", "Ti", "Ti", "Ti", "Ti", "Ti", "Ti", "Ti", "Ti", "Ti", "Ti", "Ti", "Ti", "Ti", "Ti", "Ti", "Ti", "Ti", "Ti", "Ti", "Ti", "Ti", "Ti", "Ti", "Ti", "Ti", "Ti", "Ti", "Ti", "Ti", "Ti"], "cell": [[11.7404, 0.0, 0.0], [-5.8702, 10.167485, 0.0], [0.0, 0.0, 13.9107]], "positions": [[-0.0, -0.0, -0.0], [0.0, 1.694581, 2.31845], [-0.0, -0.0, 4.6369], [0.0, 1.694581, 6.95535], [-0.0, -0.0, 9.2738], [0.0, 1.694581, 11.59225], [-1.46755, 2.541871, -0.0], [-1.46755, 4.236452, 2.31845], [-1.46755, 2.541871, 4.6369], [-1.46755, 4.236452, 6.95535], [-1.46755, 2.541871, 9.2738], [-1.46755, 4.236452, 11.59225], [-2.9351, 5.083742, -0.0], [-2.9351, 6.778323, 2.31845], [-2.9351, 5.083742, 4.6369], [-2.9351, 6.778323, 6.95535], [-2.9351, 5.083742, 9.2738], [-2.9351, 6.778323, 11.59225], [-4.40265, 7.625613, -0.0], [-4.40265, 9.320194, 2.31845], [-4.40265, 7.625613, 4.6369], [-4.40265, 9.320194, 6.95535], [-4.40265, 7.625613, 9.2738], [-4.40265, 9.320194, 11.59225], [2.9351, -0.0, -0.0], [2.9351, 1.694581, 2.31845], [2.9351, -0.0, 4.6369], [2.9351, 1.694581, 6.95535], [2.9351, -0.0, 9.2738], [2.9351, 1.694581, 11.59225], [1.46755, 2.541871, -0.0], [1.46755, 4.236452, 2.31845], [1.46755, 2.541871, 4.6369], [1.46755, 4.236452, 6.95535], [1.46755, 2.541871, 9.2738], [1.46755, 4.236452, 11.59225], [-0.0, 5.083742, -0.0], [-0.0, 6.778323, 2.31845], [-0.0, 5.083742, 4.6369], [-0.0, 6.778323, 6.95535], [-0.0, 5.083742, 9.2738], [-0.0, 6.778323, 11.59225], [-1.46755, 7.625613, -0.0], [-1.46755, 9.320194, 2.31845], [-1.46755, 7.625613, 4.6369], [-1.46755, 9.320194, 6.95535], [-1.46755, 7.625613, 9.2738], [-1.46755, 9.320194, 11.59225], [5.8702, -0.0, -0.0], [5.8702, 1.694581, 2.31845], [5.8702, -0.0, 4.6369], [5.8702, 1.694581, 6.95535], [5.8702, -0.0, 9.2738], [5.8702, 1.694581, 11.59225], [4.40265, 2.541871, -0.0], [4.40265, 4.236452, 2.31845], [4.40265, 2.541871, 4.6369], [4.40265, 4.236452, 6.95535], [4.40265, 2.541871, 9.2738], [4.40265, 4.236452, 11.59225], [2.9351, 5.083742, -0.0], [2.9351, 6.778323, 2.31845], [2.9351, 5.083742, 4.6369], [2.9351, 6.778323, 6.95535], [2.9351, 5.083742, 9.2738], [2.9351, 6.778323, 11.59225], [1.46755, 7.625613, -0.0], [1.46755, 9.320194, 2.31845], [1.46755, 7.625613, 4.6369], [1.46755, 9.320194, 6.95535], [1.46755, 7.625613, 9.2738], [1.46755, 9.320194, 11.59225], [8.8053, -0.0, -0.0], [8.8053, 1.694581, 2.31845], [8.8053, -0.0, 4.6369], [8.8053, 1.694581, 6.95535], [8.8053, -0.0, 9.2738], [8.8053, 1.694581, 11.59225], [7.33775, 2.541871, -0.0], [7.33775, 4.236452, 2.31845], [7.33775, 2.541871, 4.6369], [7.33775, 4.236452, 6.95535], [7.33775, 2.541871, 9.2738], [7.33775, 4.236452, 11.59225], [5.8702, 5.083742, -0.0], [5.8702, 6.778323, 2.31845], [5.8702, 5.083742, 4.6369], [5.8702, 6.778323, 6.95535], [5.8702, 5.083742, 9.2738], [5.8702, 6.778323, 11.59225], [4.40265, 7.625613, -0.0], [4.40265, 9.320194, 2.31845], [4.40265, 7.625613, 4.6369], [4.40265, 9.320194, 6.95535], [4.40265, 7.625613, 9.2738], [4.40265, 9.320194, 11.59225]]}}, {"cell": "grain with one Cl", "site": "interstitial, 6 neighbours at 2.28 Å and the next at 3.61", "energy_from_the_grain_eV": 0.0, "k_mesh": [5, 5, 4], "energy_eV": -241503.54486270522, "stress_GPa": [[-1.1539, -0.0, -0.0], [-0.0, -1.1539, 0.0], [-0.0, 0.0, -1.6444]], "total_site_moment_bohr_magnetons": 0.0, "start_made_by": "relaxation in the learned potential PET-MAD", "start_angstrom": {"symbols": ["Ti", "Ti", "Ti", "Ti", "Ti", "Ti", "Ti", "Ti", "Ti", "Ti", "Ti", "Ti", "Ti", "Ti", "Ti", "Ti", "Ti", "Ti", "Ti", "Ti", "Ti", "Ti", "Ti", "Ti", "Ti", "Ti", "Ti", "Ti", "Ti", "Ti", "Ti", "Ti", "Ti", "Ti", "Ti", "Ti", "Ti", "Ti", "Ti", "Ti", "Ti", "Ti", "Ti", "Ti", "Ti", "Ti", "Ti", "Ti", "Ti", "Ti", "Ti", "Ti", "Ti", "Ti", "Ti", "Ti", "Ti", "Ti", "Ti", "Ti", "Ti", "Ti", "Ti", "Ti", "Ti", "Ti", "Ti", "Ti", "Ti", "Ti", "Ti", "Ti", "Ti", "Ti", "Ti", "Ti", "Ti", "Ti", "Ti", "Ti", "Ti", "Ti", "Ti", "Ti", "Ti", "Ti", "Ti", "Ti", "Ti", "Ti", "Ti", "Ti", "Ti", "Ti", "Ti", "Ti", "Cl"], "cell": [[11.7404, 0.0, 0.0], [-5.8702, 10.167485, 0.0], [0.0, 0.0, 13.9107]], "positions": [[-0.130487, -0.071721, -0.18396], [-0.130487, 1.77408, 2.511922], [-0.018352, -0.00698, 4.663899], [0.001081, 1.69812, 6.985884], [0.001081, 0.00424, 9.252778], [-0.018352, 1.709339, 11.574763], [-1.50161, 2.565699, 0.016601], [-1.479356, 4.240337, 2.340708], [-1.519205, 2.575857, 4.716317], [-1.462821, 4.251854, 6.984044], [-1.472713, 2.549015, 9.287257], [-1.452585, 4.233377, 11.608604], [-2.931342, 5.089528, 0.016243], [-2.94077, 6.77158, 2.340708], [-2.928309, 5.091279, 4.670694], [-2.922528, 6.780141, 6.984044], [-2.941942, 5.083408, 9.299754], [-2.933412, 6.798244, 11.608604], [-4.402176, 7.589627, 0.016601], [-4.402176, 9.172863, 2.511922], [-4.402176, 7.56931, 4.716317], [-4.402176, 9.324785, 6.985884], [-4.402176, 7.622993, 9.287257], [-4.402176, 9.302346, 11.574763], [3.066535, -0.071721, -0.18396], [3.066535, 1.77408, 2.511922], [2.9544, -0.00698, 4.663899], [2.934967, 1.69812, 6.985884], [2.934967, 0.00424, 9.252778], [2.9544, 1.709339, 11.574763], [1.468024, 2.696981, -0.18396], [1.468024, 4.280217, 2.311361], [1.468024, 2.567499, 4.663899], [1.468024, 4.246851, 6.951404], [1.468024, 2.54506, 9.252778], [1.468024, 4.300535, 11.522345], [0.006618, 5.098264, -0.012746], [-0.00281, 6.780316, 2.311719], [-0.00074, 5.0716, 4.630057], [0.00779, 6.786436, 6.938908], [-0.011623, 5.089703, 9.254618], [-0.005843, 6.778566, 11.567968], [-1.454796, 7.629508, -0.012746], [-1.432542, 9.304146, 2.311361], [-1.481567, 7.636467, 4.630057], [-1.461438, 9.320829, 6.951404], [-1.471331, 7.617991, 9.254618], [-1.414947, 9.293987, 11.522345], [5.87681, -0.006748, -0.012746], [5.87681, 1.709107, 2.340708], [5.857397, 0.012957, 4.630057], [5.878517, 1.689029, 6.984044], [5.878517, 0.01333, 9.254618], [5.857397, 1.689403, 11.608604], [4.437658, 2.565699, 0.016601], [4.415404, 4.240337, 2.340708], [4.455253, 2.575857, 4.716317], [4.398869, 4.251854, 6.984044], [4.408762, 2.549015, 9.287257], [4.388633, 4.233377, 11.608604], [2.92943, 5.098264, -0.012746], [2.938858, 6.780316, 2.311719], [2.936788, 5.0716, 4.630057], [2.928258, 6.786436, 6.938908], [2.947672, 5.089703, 9.254618], [2.941891, 6.778566, 11.567968], [1.468024, 7.629503, -0.010618], [1.468024, 9.327876, 2.311719], [1.468024, 7.629503, 4.621273], [1.468024, 9.315636, 6.938908], [1.468024, 7.629503, 9.268314], [1.468024, 9.331378, 11.567968], [8.799638, -0.006748, -0.012746], [8.799638, 1.709107, 2.340708], [8.819051, 0.012957, 4.630057], [8.797931, 1.689029, 6.984044], [8.797931, 0.01333, 9.254618], [8.819051, 1.689403, 11.608604], [7.338224, 2.541968, 0.016243], [7.338224, 4.240341, 2.33858], [7.338224, 2.538466, 4.670694], [7.338224, 4.240341, 6.970348], [7.338224, 2.554208, 9.299754], [7.338224, 4.240341, 11.617389], [5.86739, 5.089528, 0.016243], [5.876818, 6.77158, 2.340708], [5.864357, 5.091279, 4.670694], [5.858577, 6.780141, 6.984044], [5.87799, 5.083408, 9.299754], [5.86946, 6.798244, 11.608604], [4.390844, 7.629508, -0.012746], [4.36859, 9.304146, 2.311361], [4.417615, 7.636467, 4.630057], [4.397487, 9.320829, 6.951404], [4.407379, 7.617991, 9.254618], [4.350995, 9.293987, 11.522345], [1.468024, 0.85118, 1.163981]]}, "relaxed_by_dft_angstrom": {"symbols": ["Ti", "Ti", "Ti", "Ti", "Ti", "Ti", "Ti", "Ti", "Ti", "Ti", "Ti", "Ti", "Ti", "Ti", "Ti", "Ti", "Ti", "Ti", "Ti", "Ti", "Ti", "Ti", "Ti", "Ti", "Ti", "Ti", "Ti", "Ti", "Ti", "Ti", "Ti", "Ti", "Ti", "Ti", "Ti", "Ti", "Ti", "Ti", "Ti", "Ti", "Ti", "Ti", "Ti", "Ti", "Ti", "Ti", "Ti", "Ti", "Ti", "Ti", "Ti", "Ti", "Ti", "Ti", "Ti", "Ti", "Ti", "Ti", "Ti", "Ti", "Ti", "Ti", "Ti", "Ti", "Ti", "Ti", "Ti", "Ti", "Ti", "Ti", "Ti", "Ti", "Ti", "Ti", "Ti", "Ti", "Ti", "Ti", "Ti", "Ti", "Ti", "Ti", "Ti", "Ti", "Ti", "Ti", "Ti", "Ti", "Ti", "Ti", "Ti", "Ti", "Ti", "Ti", "Ti", "Ti", "Cl"], "cell": [[11.7404, 0.0, 0.0], [-5.8702, 10.167485, 0.0], [0.0, 0.0, 13.9107]], "positions": [[-0.123538, -0.067709, -0.18596], [-0.123538, 1.770069, 2.513922], [-0.031472, -0.014555, 4.663612], [0.004858, 1.695939, 6.982409], [0.004858, 0.00642, 9.256253], [-0.031472, 1.716914, 11.57505], [-1.490001, 2.558996, -0.006503], [-1.489518, 4.245042, 2.347178], [-1.527671, 2.580745, 4.713466], [-1.468824, 4.253915, 6.984154], [-1.463636, 2.543775, 9.274294], [-1.460205, 4.239973, 11.593352], [-2.931612, 5.089372, 0.004149], [-2.941776, 6.760427, 2.347178], [-2.926706, 5.092205, 4.667715], [-2.923745, 6.773911, 6.984154], [-2.94686, 5.080569, 9.287161], [-2.931509, 6.788347, 11.593352], [-4.402176, 7.603031, -0.006503], [-4.402176, 9.180887, 2.513922], [-4.402176, 7.559534, 4.713466], [-4.402176, 9.329146, 6.982409], [-4.402176, 7.633475, 9.274294], [-4.402176, 9.287196, 11.57505], [3.059587, -0.067709, -0.18596], [3.059587, 1.770069, 2.513922], [2.96752, -0.014555, 4.663612], [2.93119, 1.695939, 6.982409], [2.93119, 0.00642, 9.256253], [2.96752, 1.716914, 11.57505], [1.468024, 2.688958, -0.18596], [1.468024, 4.266813, 2.334465], [1.468024, 2.582649, 4.663612], [1.468024, 4.236369, 6.964368], [1.468024, 2.540698, 9.256253], [1.468024, 4.310311, 11.525195], [0.007625, 5.109418, -0.019216], [-0.00254, 6.780473, 2.323813], [-0.002643, 5.081497, 4.645309], [0.012708, 6.789276, 6.951501], [-0.010407, 5.095933, 9.254508], [-0.007446, 6.77764, 11.570947], [-1.444634, 7.624803, -0.019216], [-1.444151, 9.310848, 2.334465], [-1.473947, 7.629871, 4.645309], [-1.470516, 9.32607, 6.964368], [-1.465328, 7.615929, 9.254508], [-1.406481, 9.289099, 11.525195], [5.885966, -0.013196, -0.019216], [5.885966, 1.715556, 2.347178], [5.86692, 0.009656, 4.645309], [5.883304, 1.693197, 6.984154], [5.883304, 0.009162, 9.254508], [5.86692, 1.692704, 11.593352], [4.426049, 2.558996, -0.006503], [4.425566, 4.245042, 2.347178], [4.463719, 2.580745, 4.713466], [4.404872, 4.253915, 6.984154], [4.399684, 2.543775, 9.274294], [4.396253, 4.239973, 11.593352], [2.928424, 5.109418, -0.019216], [2.938588, 6.780473, 2.323813], [2.938691, 5.081497, 4.645309], [2.92334, 6.789276, 6.951501], [2.946455, 5.095933, 9.254508], [2.943494, 6.77764, 11.570947], [1.468024, 7.629503, -0.012677], [1.468024, 9.327564, 2.323813], [1.468024, 7.629503, 4.62203], [1.468024, 9.309957, 6.951501], [1.468024, 7.629503, 9.283416], [1.468024, 9.333229, 11.570947], [8.790482, -0.013196, -0.019216], [8.790482, 1.715556, 2.347178], [8.809528, 0.009656, 4.645309], [8.793144, 1.693197, 6.984154], [8.793144, 0.009162, 9.254508], [8.809528, 1.692704, 11.593352], [7.338224, 2.542281, 0.004149], [7.338224, 4.240341, 2.340639], [7.338224, 2.536615, 4.667715], [7.338224, 4.240341, 6.955246], [7.338224, 2.559887, 9.287161], [7.338224, 4.240341, 11.616632], [5.86766, 5.089372, 0.004149], [5.877825, 6.760427, 2.347178], [5.862754, 5.092205, 4.667715], [5.859793, 6.773911, 6.984154], [5.882908, 5.080569, 9.287161], [5.867557, 6.788347, 11.593352], [4.380682, 7.624803, -0.019216], [4.380199, 9.310848, 2.334465], [4.409995, 7.629871, 4.645309], [4.406564, 9.32607, 6.964368], [4.401376, 7.615929, 9.254508], [4.342529, 9.289099, 11.525195], [1.468024, 0.85118, 1.163981]]}}, {"cell": "clean Σ13(31-40) tilt boundary", "k_mesh": [4, 3, 2], "energy_eV": -280478.9120762817, "stress_GPa": [[-3.136, -0.0759, -0.1435], [-0.0759, -0.3206, -0.0244], [-0.1435, -0.0244, -0.8672]], "total_site_moment_bohr_magnetons": 0.0, "start_made_by": "relaxation in the learned potential PET-MAD", "start_angstrom": {"symbols": ["Ti", "Ti", "Ti", "Ti", "Ti", "Ti", "Ti", "Ti", "Ti", "Ti", "Ti", "Ti", "Ti", "Ti", "Ti", "Ti", "Ti", "Ti", "Ti", "Ti", "Ti", "Ti", "Ti", "Ti", "Ti", "Ti", "Ti", "Ti", "Ti", "Ti", "Ti", "Ti", "Ti", "Ti", "Ti", "Ti", "Ti", "Ti", "Ti", "Ti", "Ti", "Ti", "Ti", "Ti", "Ti", "Ti", "Ti", "Ti", "Ti", "Ti", "Ti", "Ti", "Ti", "Ti", "Ti", "Ti", "Ti", "Ti", "Ti", "Ti", "Ti", "Ti", "Ti", "Ti", "Ti", "Ti", "Ti", "Ti", "Ti", "Ti", "Ti", "Ti", "Ti", "Ti", "Ti", "Ti", "Ti", "Ti", "Ti", "Ti", "Ti", "Ti", "Ti", "Ti", "Ti", "Ti", "Ti", "Ti", "Ti", "Ti", "Ti", "Ti", "Ti", "Ti", "Ti", "Ti", "Ti", "Ti", "Ti", "Ti", "Ti", "Ti", "Ti", "Ti", "Ti", "Ti", "Ti", "Ti", "Ti", "Ti", "Ti", "Ti"], "cell": [[9.2738, 0.0, 0.0], [0.0, 10.582654, 0.0], [2.086605, -4.938572, 19.524311]], "positions": [[8.28454, 0.054344, 15.128377], [10.50137, 6.194177, 14.885966], [7.538523, 2.852863, 15.818952], [10.363365, -1.494287, 15.483573], [8.005874, 5.680644, 16.382661], [10.213457, 1.228113, 16.4364], [7.984972, -2.030272, 17.153544], [10.044853, 4.093215, 16.814181], [7.900077, 0.761094, 18.014877], [10.309619, -3.689929, 17.655989], [7.80404, 3.67524, 18.53224], [10.24223, -0.876169, 18.376243], [7.956606, -4.107916, 19.294708], [10.191912, 2.090138, 19.084585], [1.199149, 3.616692, 0.462917], [3.434455, 9.814746, 0.252795], [1.148831, 6.582999, 1.17126], [3.587021, 2.03159, 1.015263], [1.081442, 9.396759, 1.891513], [3.490984, 4.945736, 1.532626], [1.346208, 1.613615, 2.733321], [3.40609, 7.737102, 2.393959], [1.177604, 4.478717, 3.111103], [3.385187, 0.026186, 3.164842], [1.027696, 7.201117, 4.06393], [3.852539, 2.853967, 3.72855], [0.889691, -0.487348, 4.661536], [3.106521, 5.652486, 4.419126], [9.22433, 2.667513, 14.161333], [3.19349, -2.632634, 14.402546], [8.777668, 5.357126, 13.477312], [1.925109, 0.89383, 13.749151], [9.54044, -2.452385, 12.815077], [2.073404, 3.833525, 13.125368], [9.078475, 0.382243, 12.218897], [2.203842, 6.518549, 12.106542], [9.113709, 3.333952, 11.418415], [2.378839, -1.214925, 11.834881], [9.151986, 6.068601, 10.530876], [2.144233, 1.670867, 11.042547], [9.231581, -1.655996, 10.125378], [2.240914, 4.457767, 10.149531], [9.150147, 1.249063, 9.397972], [2.15948, 7.362826, 9.422124], [9.246828, 4.035963, 8.504955], [2.239075, -0.361771, 9.016626], [9.012222, 6.921755, 7.712621], [2.277352, 2.372878, 8.129088], [9.187219, -0.811719, 7.44096], [2.312587, 5.324586, 7.328606], [9.317657, 1.873305, 6.422135], [1.850622, 8.159215, 6.732426], [9.465952, 4.813, 5.798351], [2.613393, 0.349703, 6.07019], [8.197571, 8.339464, 5.144956], [2.166732, 3.039317, 5.38617], [3.64764, 0.054344, 15.128377], [5.86447, 6.194177, 14.885966], [2.901623, 2.852863, 15.818952], [5.726465, -1.494287, 15.483573], [3.368974, 5.680644, 16.382661], [5.576557, 1.228113, 16.4364], [3.348072, -2.030272, 17.153544], [5.407953, 4.093215, 16.814181], [3.263177, 0.761094, 18.014877], [5.672719, -3.689929, 17.655989], [3.16714, 3.67524, 18.53224], [5.60533, -0.876169, 18.376243], [3.319706, -4.107916, 19.294708], [5.555012, 2.090138, 19.084585], [5.836049, 3.616692, 0.462917], [8.071355, 9.814746, 0.252795], [5.785731, 6.582999, 1.17126], [8.223921, 2.03159, 1.015263], [5.718342, 9.396759, 1.891513], [8.127884, 4.945736, 1.532626], [5.983108, 1.613615, 2.733321], [8.04299, 7.737102, 2.393959], [5.814504, 4.478717, 3.111103], [8.022087, 0.026186, 3.164842], [5.664596, 7.201117, 4.06393], [8.489439, 2.853967, 3.72855], [5.526591, -0.487348, 4.661536], [7.743421, 5.652486, 4.419126], [4.58743, 2.667513, 14.161333], [7.83039, -2.632634, 14.402546], [4.140768, 5.357126, 13.477312], [6.562009, 0.89383, 13.749151], [4.90354, -2.452385, 12.815077], [6.710304, 3.833525, 13.125368], [4.441575, 0.382243, 12.218897], [6.840742, 6.518549, 12.106542], [4.476809, 3.333952, 11.418415], [7.015739, -1.214925, 11.834881], [4.515086, 6.068601, 10.530876], [6.781133, 1.670867, 11.042547], [4.594681, -1.655996, 10.125378], [6.877814, 4.457767, 10.149531], [4.513247, 1.249063, 9.397972], [6.79638, 7.362826, 9.422124], [4.609928, 4.035963, 8.504955], [6.875975, -0.361771, 9.016626], [4.375322, 6.921755, 7.712621], [6.914252, 2.372878, 8.129088], [4.550319, -0.811719, 7.44096], [6.949487, 5.324586, 7.328606], [4.680757, 1.873305, 6.422135], [6.487522, 8.159215, 6.732426], [4.829052, 4.813, 5.798351], [7.250293, 0.349703, 6.07019], [3.560671, 8.339464, 5.144956], [6.803632, 3.039317, 5.38617]]}, "relaxed_by_dft_angstrom": {"symbols": ["Ti", "Ti", "Ti", "Ti", "Ti", "Ti", "Ti", "Ti", "Ti", "Ti", "Ti", "Ti", "Ti", "Ti", "Ti", "Ti", "Ti", "Ti", "Ti", "Ti", "Ti", "Ti", "Ti", "Ti", "Ti", "Ti", "Ti", "Ti", "Ti", "Ti", "Ti", "Ti", "Ti", "Ti", "Ti", "Ti", "Ti", "Ti", "Ti", "Ti", "Ti", "Ti", "Ti", "Ti", "Ti", "Ti", "Ti", "Ti", "Ti", "Ti", "Ti", "Ti", "Ti", "Ti", "Ti", "Ti", "Ti", "Ti", "Ti", "Ti", "Ti", "Ti", "Ti", "Ti", "Ti", "Ti", "Ti", "Ti", "Ti", "Ti", "Ti", "Ti", "Ti", "Ti", "Ti", "Ti", "Ti", "Ti", "Ti", "Ti", "Ti", "Ti", "Ti", "Ti", "Ti", "Ti", "Ti", "Ti", "Ti", "Ti", "Ti", "Ti", "Ti", "Ti", "Ti", "Ti", "Ti", "Ti", "Ti", "Ti", "Ti", "Ti", "Ti", "Ti", "Ti", "Ti", "Ti", "Ti", "Ti", "Ti", "Ti", "Ti"], "cell": [[9.2738, 0.0, 0.0], [0.0, 10.582654, 0.0], [2.086605, -4.938572, 19.524311]], "positions": [[8.266245, -0.003844, 15.125327], [10.488684, 6.119645, 14.911225], [7.601742, 2.863128, 15.837667], [10.343627, -1.551484, 15.533203], [7.991599, 5.681297, 16.443662], [10.244124, 1.194685, 16.413109], [7.950306, -2.040427, 17.19225], [10.093816, 4.073308, 16.882448], [7.910004, 0.767075, 17.980974], [10.285554, -3.683872, 17.661337], [7.833141, 3.657098, 18.557568], [10.222191, -0.878294, 18.394464], [7.947344, -4.088056, 19.29952], [10.214422, 2.043683, 19.083473], [1.176639, 3.663147, 0.464029], [3.443718, 9.794886, 0.247982], [1.16887, 6.585124, 1.153038], [3.55792, 2.049732, 0.989935], [1.105507, 9.390702, 1.886165], [3.481057, 4.939755, 1.566528], [1.297245, 1.633522, 2.665054], [3.440755, 7.747257, 2.355253], [1.146937, 4.512145, 3.134393], [3.399462, 0.025533, 3.103841], [1.047434, 7.258314, 4.0143], [3.789319, 2.843702, 3.709835], [0.902377, -0.412815, 4.636277], [3.124816, 5.710673, 4.422176], [9.23041, 2.62554, 14.116963], [3.206888, -2.692462, 14.452464], [8.82481, 5.311663, 13.444288], [1.936064, 0.812288, 13.72427], [9.512648, -2.419723, 12.813399], [2.11737, 3.764682, 13.100728], [9.10428, 0.410212, 12.159538], [2.169004, 6.491472, 12.125931], [9.143169, 3.333716, 11.389454], [2.366476, -1.235673, 11.780823], [9.128286, 6.096689, 10.534258], [2.159727, 1.670412, 11.020416], [9.245279, -1.649528, 10.119512], [2.241889, 4.450624, 10.15898], [9.149172, 1.256206, 9.388523], [2.145783, 7.356358, 9.427991], [9.231334, 4.036418, 8.527087], [2.262776, -0.389859, 9.013244], [9.024585, 6.942502, 7.76668], [2.247892, 2.373114, 8.158049], [9.222057, -0.784643, 7.421572], [2.286781, 5.296618, 7.387965], [9.273691, 1.942148, 6.446775], [1.878413, 8.126553, 6.734103], [9.454997, 4.894541, 5.823233], [2.566251, 0.395167, 6.103214], [8.184173, 8.399292, 5.095038], [2.160651, 3.08129, 5.43054], [3.629345, -0.003844, 15.125327], [5.851784, 6.119645, 14.911225], [2.964842, 2.863128, 15.837667], [5.706727, -1.551484, 15.533203], [3.354699, 5.681297, 16.443662], [5.607224, 1.194685, 16.413109], [3.313406, -2.040427, 17.19225], [5.456916, 4.073308, 16.882448], [3.273104, 0.767075, 17.980974], [5.648654, -3.683872, 17.661337], [3.196241, 3.657098, 18.557568], [5.585291, -0.878294, 18.394464], [3.310444, -4.088056, 19.29952], [5.577522, 2.043683, 19.083473], [5.813539, 3.663147, 0.464029], [8.080618, 9.794886, 0.247982], [5.80577, 6.585124, 1.153038], [8.19482, 2.049732, 0.989935], [5.742407, 9.390702, 1.886165], [8.117957, 4.939755, 1.566528], [5.934145, 1.633522, 2.665054], [8.077655, 7.747257, 2.355253], [5.783837, 4.512145, 3.134393], [8.036362, 0.025533, 3.103841], [5.684334, 7.258314, 4.0143], [8.426219, 2.843702, 3.709835], [5.539277, -0.412815, 4.636277], [7.761716, 5.710673, 4.422176], [4.59351, 2.62554, 14.116963], [7.843788, -2.692462, 14.452464], [4.18791, 5.311663, 13.444288], [6.572964, 0.812288, 13.72427], [4.875748, -2.419723, 12.813399], [6.75427, 3.764682, 13.100728], [4.46738, 0.410212, 12.159538], [6.805904, 6.491472, 12.125931], [4.506269, 3.333716, 11.389454], [7.003376, -1.235673, 11.780823], [4.491386, 6.096689, 10.534258], [6.796627, 1.670412, 11.020416], [4.608379, -1.649528, 10.119512], [6.878789, 4.450624, 10.15898], [4.512272, 1.256206, 9.388523], [6.782683, 7.356358, 9.427991], [4.594434, 4.036418, 8.527087], [6.899676, -0.389859, 9.013244], [4.387685, 6.942502, 7.76668], [6.884792, 2.373114, 8.158049], [4.585157, -0.784643, 7.421572], [6.923681, 5.296618, 7.387965], [4.636791, 1.942148, 6.446775], [6.515313, 8.126553, 6.734103], [4.818097, 4.894541, 5.823233], [7.203151, 0.395167, 6.103214], [3.547273, 8.399292, 5.095038], [6.797551, 3.08129, 5.43054]]}}, {"cell": "Σ13(31-40) tilt boundary with one Cl", "site": "interstitial, 7 neighbours at 2.40–2.54 Å and the next at 3.16", "energy_from_the_grain_eV": -0.247, "k_mesh": [4, 3, 2], "energy_eV": -281563.4617708754, "stress_GPa": [[-3.5663, 0.0489, -0.0091], [0.0489, -1.1986, -0.3125], [-0.0091, -0.3125, -1.8384]], "total_site_moment_bohr_magnetons": 0.0, "start_made_by": "relaxation in the learned potential PET-MAD", "start_angstrom": {"symbols": ["Ti", "Ti", "Ti", "Ti", "Ti", "Ti", "Ti", "Ti", "Ti", "Ti", "Ti", "Ti", "Ti", "Ti", "Ti", "Ti", "Ti", "Ti", "Ti", "Ti", "Ti", "Ti", "Ti", "Ti", "Ti", "Ti", "Ti", "Ti", "Ti", "Ti", "Ti", "Ti", "Ti", "Ti", "Ti", "Ti", "Ti", "Ti", "Ti", "Ti", "Ti", "Ti", "Ti", "Ti", "Ti", "Ti", "Ti", "Ti", "Ti", "Ti", "Ti", "Ti", "Ti", "Ti", "Ti", "Ti", "Ti", "Ti", "Ti", "Ti", "Ti", "Ti", "Ti", "Ti", "Ti", "Ti", "Ti", "Ti", "Ti", "Ti", "Ti", "Ti", "Ti", "Ti", "Ti", "Ti", "Ti", "Ti", "Ti", "Ti", "Ti", "Ti", "Ti", "Ti", "Ti", "Ti", "Ti", "Ti", "Ti", "Ti", "Ti", "Ti", "Ti", "Ti", "Ti", "Ti", "Ti", "Ti", "Ti", "Ti", "Ti", "Ti", "Ti", "Ti", "Ti", "Ti", "Ti", "Ti", "Ti", "Ti", "Ti", "Ti", "Cl"], "cell": [[9.2738, 0.0, 0.0], [0.0, 10.582654, 0.0], [2.086605, -4.938572, 19.524311]], "positions": [[8.257636, 0.037623, 15.15898], [10.476798, 6.188263, 14.920547], [7.595373, 2.897201, 15.827159], [10.344062, -1.485166, 15.542944], [7.982866, 5.705623, 16.475833], [10.238725, 1.25119, 16.456026], [7.960362, -2.009498, 17.203698], [10.095415, 4.108472, 16.853669], [7.907959, 0.786313, 17.99986], [10.281167, -3.632233, 17.661847], [7.850735, 3.632069, 18.52316], [10.229464, -0.845916, 18.420775], [7.961387, -4.06897, 19.336079], [10.2403, 2.0355, 19.14499], [1.186773, 3.652545, 0.438638], [3.474153, 9.819626, 0.135646], [1.181391, 6.515519, 1.200123], [3.575046, 2.094949, 0.991756], [1.105037, 9.363797, 1.56851], [3.489936, 4.95288, 1.534417], [1.330319, 1.480706, 2.594694], [3.411936, 7.772021, 2.397224], [1.227005, 4.293043, 3.08017], [3.51311, -0.03563, 2.926336], [0.936537, 6.783802, 4.090159], [3.712811, 2.724949, 3.745196], [1.216219, -1.213057, 4.071789], [3.2159, 5.702549, 4.387071], [9.227086, 2.66803, 14.142284], [3.196832, -2.630391, 14.436904], [8.812236, 5.36026, 13.479403], [1.937092, 0.863052, 13.734465], [9.512439, -2.369127, 12.831264], [2.105555, 3.824166, 13.114764], [9.087172, 0.448468, 12.229983], [2.177089, 6.561294, 12.133145], [9.124946, 3.375928, 11.452997], [2.349699, -1.161786, 11.752744], [9.115236, 6.14791, 10.611637], [2.150104, 1.700538, 11.030822], [9.253015, -1.587006, 10.152123], [2.233352, 4.499815, 10.198513], [9.131968, 1.282128, 9.468072], [2.129148, 7.404917, 9.429954], [9.211685, 4.061844, 8.668562], [2.249677, -0.367493, 8.91356], [9.036162, 6.926538, 7.841365], [2.238679, 2.352444, 8.166492], [9.19878, -0.829008, 7.477961], [2.277549, 5.358762, 7.403197], [9.155249, 2.118142, 6.795602], [1.811504, 8.098627, 6.656612], [9.353444, 4.823994, 5.946829], [2.393797, 0.385664, 5.870812], [8.250504, 8.220233, 5.200741], [2.224446, 3.280039, 5.573407], [3.632003, 0.040954, 15.131674], [5.85499, 6.166757, 14.906029], [2.9581, 2.896331, 15.805547], [5.704406, -1.501838, 15.536069], [3.352837, 5.717684, 16.421414], [5.600346, 1.248785, 16.432778], [3.311358, -2.013014, 17.166492], [5.456739, 4.105448, 16.844297], [3.282795, 0.77372, 17.977597], [5.666109, -3.62475, 17.63193], [3.192154, 3.65001, 18.4676], [5.593141, -0.854426, 18.388049], [3.329949, -4.066557, 19.22604], [5.571709, 2.080376, 19.11726], [5.845211, 3.677806, 0.470308], [8.066419, 9.79663, 0.184955], [5.816881, 6.558765, 1.187959], [8.230406, 2.054624, 1.03496], [5.742503, 9.328822, 1.798654], [8.139373, 4.940447, 1.661543], [5.965433, 1.633156, 2.706861], [8.116317, 7.773802, 2.414198], [5.729463, 4.45844, 3.154011], [8.020597, -0.109973, 2.961469], [5.694593, 7.301471, 3.970528], [8.398202, 2.855614, 3.790483], [5.566409, -0.421792, 4.598447], [7.640042, 5.641856, 4.47596], [4.582226, 2.663901, 14.111639], [7.841823, -2.64306, 14.468895], [4.192823, 5.359293, 13.428661], [6.568842, 0.8482, 13.743706], [4.869192, -2.372685, 12.808668], [6.743107, 3.804817, 13.120604], [4.457719, 0.443658, 12.197281], [6.788189, 6.540975, 12.153503], [4.489885, 3.362392, 11.393242], [6.988614, -1.17945, 11.773968], [4.477503, 6.143372, 10.530176], [6.784384, 1.698624, 11.055169], [4.599286, -1.603125, 10.107091], [6.840311, 4.501576, 10.2063], [4.488183, 1.249632, 9.447943], [6.789723, 7.425291, 9.455955], [4.539636, 4.038741, 8.527713], [6.894784, -0.336714, 8.977183], [4.391569, 6.990831, 7.813394], [6.805394, 2.415037, 8.226184], [4.569919, -0.73966, 7.406315], [6.893758, 5.31239, 7.465282], [4.566833, 1.849484, 6.435661], [6.499689, 8.157325, 6.722208], [4.799679, 4.901726, 5.877593], [7.251481, 0.416443, 6.030175], [3.630928, 8.371815, 5.154489], [6.700705, 3.125708, 5.51142], [9.485426, 0.822789, 4.729584]]}, "relaxed_by_dft_angstrom": {"symbols": ["Ti", "Ti", "Ti", "Ti", "Ti", "Ti", "Ti", "Ti", "Ti", "Ti", "Ti", "Ti", "Ti", "Ti", "Ti", "Ti", "Ti", "Ti", "Ti", "Ti", "Ti", "Ti", "Ti", "Ti", "Ti", "Ti", "Ti", "Ti", "Ti", "Ti", "Ti", "Ti", "Ti", "Ti", "Ti", "Ti", "Ti", "Ti", "Ti", "Ti", "Ti", "Ti", "Ti", "Ti", "Ti", "Ti", "Ti", "Ti", "Ti", "Ti", "Ti", "Ti", "Ti", "Ti", "Ti", "Ti", "Ti", "Ti", "Ti", "Ti", "Ti", "Ti", "Ti", "Ti", "Ti", "Ti", "Ti", "Ti", "Ti", "Ti", "Ti", "Ti", "Ti", "Ti", "Ti", "Ti", "Ti", "Ti", "Ti", "Ti", "Ti", "Ti", "Ti", "Ti", "Ti", "Ti", "Ti", "Ti", "Ti", "Ti", "Ti", "Ti", "Ti", "Ti", "Ti", "Ti", "Ti", "Ti", "Ti", "Ti", "Ti", "Ti", "Ti", "Ti", "Ti", "Ti", "Ti", "Ti", "Ti", "Ti", "Ti", "Ti", "Cl"], "cell": [[9.2738, 0.0, 0.0], [0.0, 10.582654, 0.0], [2.086605, -4.938572, 19.524311]], "positions": [[8.251542, 0.037961, 15.169744], [10.477988, 6.189846, 14.928706], [7.595171, 2.892607, 15.81578], [10.341938, -1.504831, 15.522449], [7.991837, 5.704256, 16.464048], [10.2477, 1.240318, 16.455362], [7.973447, -2.019706, 17.177931], [10.095602, 4.098893, 16.834873], [7.928778, 0.776684, 18.014611], [10.296196, -3.643998, 17.672205], [7.845749, 3.62797, 18.493917], [10.244404, -0.860073, 18.399129], [7.977449, -4.068006, 19.307036], [10.248973, 2.042904, 19.138386], [1.2005, 3.638052, 0.419597], [3.487809, 9.807127, 0.111433], [1.199582, 6.527014, 1.200307], [3.600826, 2.065853, 0.993431], [1.142959, 9.405052, 1.610997], [3.503704, 4.93261, 1.531678], [1.366356, 1.512222, 2.675026], [3.43332, 7.803648, 2.400162], [1.201047, 4.282601, 3.057025], [3.482646, -0.038308, 2.93693], [0.886939, 6.723943, 4.145447], [3.782176, 2.776747, 3.746021], [1.176694, -1.261639, 4.119897], [3.20156, 5.659647, 4.346506], [9.22304, 2.654035, 14.141427], [3.188756, -2.620425, 14.420771], [8.815305, 5.359968, 13.491198], [1.93235, 0.852174, 13.731482], [9.492272, -2.37143, 12.806116], [2.098573, 3.824285, 13.120067], [9.080773, 0.441464, 12.212333], [2.167754, 6.55063, 12.139919], [9.114956, 3.38684, 11.461223], [2.329774, -1.168299, 11.732873], [9.114439, 6.148194, 10.605088], [2.139183, 1.708915, 11.033344], [9.219447, -1.596675, 10.111286], [2.236833, 4.498583, 10.190101], [9.114905, 1.31311, 9.465881], [2.141393, 7.397897, 9.440213], [9.222714, 4.091327, 8.666026], [2.2144, -0.345473, 8.919671], [9.034695, 6.948436, 7.857064], [2.273016, 2.36352, 8.14382], [9.168596, -0.789559, 7.420394], [2.273772, 5.367537, 7.360157], [9.15177, 2.096653, 6.782542], [1.797667, 8.127829, 6.652305], [9.28107, 4.799841, 5.956162], [2.470679, 0.395336, 5.852315], [8.265659, 8.146392, 5.23894], [2.16465, 3.259356, 5.526368], [3.613533, 0.042914, 15.160238], [5.844948, 6.186268, 14.920381], [2.946243, 2.892875, 15.803377], [5.705115, -1.498756, 15.518457], [3.356431, 5.709067, 16.435256], [5.615595, 1.246995, 16.436648], [3.32116, -2.037219, 17.15044], [5.4554, 4.093504, 16.822485], [3.301311, 0.771657, 17.993981], [5.682551, -3.631457, 17.643512], [3.191135, 3.632584, 18.471732], [5.601233, -0.869663, 18.370668], [3.342417, -4.076789, 19.22557], [5.591638, 2.071718, 19.126868], [5.843065, 3.662396, 0.449141], [8.071449, 9.799358, 0.175412], [5.834388, 6.586099, 1.196027], [8.236435, 2.05461, 1.038234], [5.747065, 9.352883, 1.763986], [8.15038, 4.936527, 1.610737], [6.000665, 1.617097, 2.738104], [8.137709, 7.793091, 2.415281], [5.75226, 4.456551, 3.117573], [8.04484, -0.113033, 2.999014], [5.66751, 7.332105, 3.94934], [8.414967, 2.874898, 3.838654], [5.500125, -0.448185, 4.608754], [7.588924, 5.617829, 4.444371], [4.584431, 2.661303, 14.130183], [7.831241, -2.629221, 14.4495], [4.184759, 5.356205, 13.452195], [6.578498, 0.855848, 13.737455], [4.857881, -2.369357, 12.806811], [6.728567, 3.832815, 13.13363], [4.436297, 0.441593, 12.225896], [6.800463, 6.557835, 12.16022], [4.479009, 3.363777, 11.418188], [6.971337, -1.161838, 11.747337], [4.481083, 6.147682, 10.577181], [6.77216, 1.715455, 11.068322], [4.585869, -1.596339, 10.118502], [6.838715, 4.50624, 10.211309], [4.486781, 1.255767, 9.470821], [6.781923, 7.430951, 9.460624], [4.54629, 4.076021, 8.551142], [6.88216, -0.301572, 8.949783], [4.395129, 6.984999, 7.861651], [6.806807, 2.453137, 8.236223], [4.532392, -0.745068, 7.453349], [6.891948, 5.345772, 7.472217], [4.612194, 1.842166, 6.457274], [6.491347, 8.183668, 6.72649], [4.776327, 4.893095, 5.891716], [7.316263, 0.390849, 5.936467], [3.668052, 8.308763, 5.251691], [6.658213, 3.105364, 5.45488], [9.507004, 0.852934, 4.741608]]}}, {"cell": "Σ13(31-40) tilt boundary with one Cl", "site": "interstitial, with like sites only 2.90 Å apart, 6 neighbours at 2.28–2.33 Å and the next at 3.48", "energy_from_the_grain_eV": -0.221, "k_mesh": [4, 3, 2], "energy_eV": -281563.4563954415, "stress_GPa": [[-4.3634, 0.0844, -0.1121], [0.0844, -1.2733, 0.0087], [-0.1121, 0.0087, -1.5672]], "total_site_moment_bohr_magnetons": 0.0, "start_made_by": "relaxation in the learned potential PET-MAD", "start_angstrom": {"symbols": ["Ti", "Ti", "Ti", "Ti", "Ti", "Ti", "Ti", "Ti", "Ti", "Ti", "Ti", "Ti", "Ti", "Ti", "Ti", "Ti", "Ti", "Ti", "Ti", "Ti", "Ti", "Ti", "Ti", "Ti", "Ti", "Ti", "Ti", "Ti", "Ti", "Ti", "Ti", "Ti", "Ti", "Ti", "Ti", "Ti", "Ti", "Ti", "Ti", "Ti", "Ti", "Ti", "Ti", "Ti", "Ti", "Ti", "Ti", "Ti", "Ti", "Ti", "Ti", "Ti", "Ti", "Ti", "Ti", "Ti", "Ti", "Ti", "Ti", "Ti", "Ti", "Ti", "Ti", "Ti", "Ti", "Ti", "Ti", "Ti", "Ti", "Ti", "Ti", "Ti", "Ti", "Ti", "Ti", "Ti", "Ti", "Ti", "Ti", "Ti", "Ti", "Ti", "Ti", "Ti", "Ti", "Ti", "Ti", "Ti", "Ti", "Ti", "Ti", "Ti", "Ti", "Ti", "Ti", "Ti", "Ti", "Ti", "Ti", "Ti", "Ti", "Ti", "Ti", "Ti", "Ti", "Ti", "Ti", "Ti", "Ti", "Ti", "Ti", "Ti", "Cl"], "cell": [[9.2738, 0.0, 0.0], [0.0, 10.582654, 0.0], [2.086605, -4.938572, 19.524311]], "positions": [[8.255242, 0.021285, 15.077234], [10.482605, 6.13776, 14.852575], [7.569899, 2.867489, 15.786531], [10.315483, -1.512115, 15.531526], [7.966144, 5.697903, 16.408819], [10.252215, 1.212633, 16.412585], [7.86297, -1.94052, 17.174005], [10.003716, 4.020961, 16.760609], [7.915633, 0.811556, 17.953055], [10.070807, -3.477932, 17.595564], [7.861944, 3.66072, 18.537345], [10.201446, -0.838338, 18.395598], [7.937793, -4.0538, 19.319311], [10.242479, 2.016424, 19.108228], [1.18784, 3.66498, 0.487242], [3.467921, 9.776969, 0.295801], [1.193197, 6.562145, 1.178752], [3.618611, 2.092639, 1.050089], [1.104453, 9.366805, 1.944346], [3.510161, 4.92662, 1.624344], [1.308647, 1.640709, 2.662808], [3.431922, 7.731575, 2.372468], [1.154009, 4.50935, 3.16809], [3.395696, 0.038633, 3.112268], [1.050201, 7.248622, 4.043741], [3.812982, 2.837532, 3.755967], [0.909306, -0.41261, 4.651286], [3.132973, 5.712544, 4.45447], [9.215086, 2.61077, 14.074817], [3.19741, -2.689103, 14.44621], [8.821863, 5.310194, 13.42947], [1.932257, 0.826723, 13.703408], [9.504467, -2.407304, 12.804196], [2.108833, 3.778564, 13.096676], [9.09829, 0.411561, 12.139367], [2.165943, 6.507314, 12.106556], [9.144775, 3.339191, 11.362734], [2.361252, -1.226891, 11.774221], [9.125102, 6.097409, 10.523063], [2.153838, 1.675897, 11.010767], [9.242008, -1.653358, 10.118228], [2.243122, 4.463467, 10.159153], [9.148093, 1.249803, 9.37885], [2.144302, 7.362553, 9.418434], [9.231616, 4.03428, 8.532225], [2.260969, -0.384978, 9.013611], [9.024757, 6.938764, 7.763981], [2.244672, 2.380387, 8.168027], [9.22433, -0.79824, 7.428663], [2.287158, 5.29703, 7.396143], [9.279021, 1.930659, 6.458365], [1.885692, 8.126847, 6.741563], [9.45803, 4.881171, 5.842645], [2.569281, 0.3954, 6.120498], [8.184548, 8.397235, 5.112182], [2.168795, 3.077876, 5.449447], [3.624689, 0.009238, 15.094679], [5.86374, 6.111411, 14.872567], [2.961508, 2.839875, 15.788266], [5.667297, -1.560159, 15.522599], [3.432884, 5.683946, 16.296176], [5.576895, 1.197756, 16.436075], [3.281482, -2.003273, 17.178737], [5.489859, 4.062449, 16.861415], [3.28741, 0.744955, 18.000924], [5.615497, -3.691161, 17.634298], [3.434541, 3.460101, 18.611183], [5.56275, -0.920527, 18.428924], [3.483659, -3.996412, 19.395928], [5.660995, 1.955986, 19.133287], [5.835544, 3.701657, 0.439246], [7.93429, 9.756741, 0.390886], [5.851109, 6.614597, 1.17329], [8.199615, 2.084241, 1.029923], [5.701465, 9.368674, 1.963678], [8.137194, 4.943279, 1.598767], [5.948686, 1.617289, 2.668677], [8.079369, 7.754642, 2.397422], [5.811363, 4.485474, 3.140214], [8.037502, 0.020769, 3.123025], [5.684751, 7.235161, 4.039598], [8.439056, 2.836978, 3.73561], [5.538433, -0.405314, 4.665892], [7.773545, 5.703171, 4.441182], [4.593908, 2.646952, 14.108514], [7.862082, -2.691989, 14.475979], [4.201562, 5.323449, 13.379649], [6.546026, 0.816552, 13.715059], [4.868093, -2.404708, 12.793048], [6.748535, 3.76669, 13.060586], [4.46551, 0.415895, 12.135486], [6.812778, 6.509734, 12.115095], [4.498834, 3.322804, 11.369724], [6.998475, -1.22671, 11.779803], [4.491885, 6.102813, 10.517545], [6.796805, 1.676861, 11.00934], [4.605167, -1.650255, 10.112888], [6.873358, 4.460426, 10.158468], [4.511351, 1.252377, 9.381604], [6.781924, 7.362604, 9.424158], [4.594126, 4.031806, 8.528463], [6.898829, -0.386438, 9.014738], [4.386186, 6.936541, 7.754466], [6.886398, 2.382347, 8.164283], [4.583428, -0.799101, 7.42678], [6.923841, 5.299078, 7.394849], [4.641771, 1.932214, 6.468997], [6.51856, 8.126701, 6.745046], [4.828746, 4.880027, 5.832983], [7.203327, 0.394679, 6.127335], [3.544978, 8.412735, 5.084692], [6.801986, 3.07507, 5.442591], [2.084886, 5.273503, 18.098542]]}, "relaxed_by_dft_angstrom": {"symbols": ["Ti", "Ti", "Ti", "Ti", "Ti", "Ti", "Ti", "Ti", "Ti", "Ti", "Ti", "Ti", "Ti", "Ti", "Ti", "Ti", "Ti", "Ti", "Ti", "Ti", "Ti", "Ti", "Ti", "Ti", "Ti", "Ti", "Ti", "Ti", "Ti", "Ti", "Ti", "Ti", "Ti", "Ti", "Ti", "Ti", "Ti", "Ti", "Ti", "Ti", "Ti", "Ti", "Ti", "Ti", "Ti", "Ti", "Ti", "Ti", "Ti", "Ti", "Ti", "Ti", "Ti", "Ti", "Ti", "Ti", "Ti", "Ti", "Ti", "Ti", "Ti", "Ti", "Ti", "Ti", "Ti", "Ti", "Ti", "Ti", "Ti", "Ti", "Ti", "Ti", "Ti", "Ti", "Ti", "Ti", "Ti", "Ti", "Ti", "Ti", "Ti", "Ti", "Ti", "Ti", "Ti", "Ti", "Ti", "Ti", "Ti", "Ti", "Ti", "Ti", "Ti", "Ti", "Ti", "Ti", "Ti", "Ti", "Ti", "Ti", "Ti", "Ti", "Ti", "Ti", "Ti", "Ti", "Ti", "Ti", "Ti", "Ti", "Ti", "Ti", "Cl"], "cell": [[9.2738, 0.0, 0.0], [0.0, 10.582654, 0.0], [2.086605, -4.938572, 19.524311]], "positions": [[8.280276, 0.014838, 15.067375], [10.507143, 6.122423, 14.858555], [7.531473, 2.849167, 15.759493], [10.343447, -1.516791, 15.525683], [7.956403, 5.675769, 16.387963], [10.225723, 1.199627, 16.420592], [7.893615, -1.900168, 17.172017], [9.983097, 4.007784, 16.739808], [7.900461, 0.794996, 17.988298], [10.044292, -3.507641, 17.598238], [7.848882, 3.625463, 18.534723], [10.208719, -0.835201, 18.387927], [7.909823, -4.04063, 19.342687], [10.20936, 2.037288, 19.097954], [1.190016, 3.66927, 0.502647], [3.477122, 9.779277, 0.32435], [1.181308, 6.559122, 1.173136], [3.618663, 2.123237, 1.079701], [1.119849, 9.386761, 1.916143], [3.504934, 4.939055, 1.606876], [1.317013, 1.65782, 2.687832], [3.419805, 7.720982, 2.385111], [1.154478, 4.526523, 3.149222], [3.394404, 0.051644, 3.130846], [1.041249, 7.257926, 4.054304], [3.808525, 2.837551, 3.757071], [0.905028, -0.415921, 4.634354], [3.122538, 5.719201, 4.460157], [9.205987, 2.609331, 14.08705], [3.226393, -2.684061, 14.440135], [8.805029, 5.318577, 13.425025], [1.934672, 0.833267, 13.724357], [9.512709, -2.42662, 12.813829], [2.118035, 3.757548, 13.105505], [9.109174, 0.41328, 12.140817], [2.168173, 6.482767, 12.12195], [9.15736, 3.338326, 11.361732], [2.36667, -1.235114, 11.782779], [9.131089, 6.093409, 10.514472], [2.158273, 1.67111, 11.011143], [9.241662, -1.657003, 10.117402], [2.251093, 4.456706, 10.154256], [9.149206, 1.248924, 9.375664], [2.149431, 7.363452, 9.430146], [9.239425, 4.034645, 8.519743], [2.262051, -0.391474, 9.020754], [9.026667, 6.943899, 7.75801], [2.24539, 2.37568, 8.161798], [9.223919, -0.787163, 7.422355], [2.284769, 5.305, 7.397722], [9.280476, 1.938709, 6.434168], [1.889729, 8.133218, 6.749017], [9.454927, 4.883107, 5.833335], [2.562549, 0.394473, 6.125194], [8.170267, 8.400579, 5.108618], [2.171686, 3.084282, 5.448749], [3.647786, 0.005766, 15.107652], [5.904611, 6.094295, 14.822877], [2.9639, 2.851201, 15.800226], [5.693821, -1.558176, 15.511559], [3.459241, 5.684744, 16.293659], [5.588396, 1.180902, 16.448711], [3.314053, -2.016276, 17.178731], [5.487252, 4.062832, 16.830326], [3.282157, 0.7506, 18.00715], [5.627779, -3.661005, 17.606109], [3.425002, 3.492621, 18.592687], [5.566469, -0.905164, 18.430039], [3.491573, -4.001531, 19.395052], [5.626479, 1.953132, 19.146149], [5.830767, 3.717541, 0.447831], [7.896157, 9.769526, 0.387939], [5.828123, 6.621342, 1.192379], [8.17419, 2.076346, 1.00527], [5.688392, 9.357119, 2.020199], [8.124694, 4.949332, 1.580196], [5.942457, 1.621026, 2.699004], [8.071143, 7.759237, 2.405029], [5.808481, 4.485061, 3.134882], [8.027716, 0.033387, 3.137796], [5.675813, 7.217913, 4.049363], [8.43317, 2.844288, 3.708416], [5.532388, -0.401004, 4.674735], [7.769322, 5.702966, 4.433553], [4.614414, 2.615622, 14.097265], [7.874526, -2.700314, 14.488281], [4.191902, 5.314822, 13.41584], [6.541438, 0.807671, 13.72043], [4.872599, -2.402185, 12.793984], [6.751316, 3.776906, 13.031952], [4.471689, 0.413653, 12.131808], [6.825377, 6.511598, 12.094733], [4.501307, 3.327053, 11.367488], [7.009751, -1.22613, 11.790984], [4.494014, 6.094918, 10.526977], [6.799394, 1.680323, 11.005545], [4.612511, -1.652772, 10.117534], [6.885137, 4.456376, 10.142242], [4.511666, 1.254397, 9.375734], [6.781255, 7.356924, 9.420172], [4.598249, 4.030734, 8.519654], [6.901026, -0.388149, 9.017085], [4.388792, 6.933438, 7.75707], [6.892115, 2.378545, 8.156216], [4.581578, -0.799176, 7.430077], [6.92489, 5.299699, 7.384894], [4.643358, 1.929455, 6.460465], [6.521579, 8.122626, 6.749602], [4.817857, 4.87803, 5.829977], [7.203489, 0.396424, 6.123462], [3.543533, 8.416295, 5.085801], [6.7973, 3.073859, 5.436138], [2.082434, 5.281071, 18.123624]]}}, {"cell": "Σ13(31-40) tilt boundary with one Cl", "site": "interstitial, 8 neighbours at 2.39–2.64 Å and the next at 3.44", "energy_from_the_grain_eV": -0.215, "k_mesh": [4, 3, 2], "energy_eV": -281563.43539785896, "stress_GPa": [[-3.626, -0.1683, -0.1491], [-0.1683, -1.1199, -0.5467], [-0.1491, -0.5467, -1.7766]], "total_site_moment_bohr_magnetons": 0.0, "start_made_by": "relaxation in the learned potential PET-MAD", "start_angstrom": {"symbols": ["Ti", "Ti", "Ti", "Ti", "Ti", "Ti", "Ti", "Ti", "Ti", "Ti", "Ti", "Ti", "Ti", "Ti", "Ti", "Ti", "Ti", "Ti", "Ti", "Ti", "Ti", "Ti", "Ti", "Ti", "Ti", "Ti", "Ti", "Ti", "Ti", "Ti", "Ti", "Ti", "Ti", "Ti", "Ti", "Ti", "Ti", "Ti", "Ti", "Ti", "Ti", "Ti", "Ti", "Ti", "Ti", "Ti", "Ti", "Ti", "Ti", "Ti", "Ti", "Ti", "Ti", "Ti", "Ti", "Ti", "Ti", "Ti", "Ti", "Ti", "Ti", "Ti", "Ti", "Ti", "Ti", "Ti", "Ti", "Ti", "Ti", "Ti", "Ti", "Ti", "Ti", "Ti", "Ti", "Ti", "Ti", "Ti", "Ti", "Ti", "Ti", "Ti", "Ti", "Ti", "Ti", "Ti", "Ti", "Ti", "Ti", "Ti", "Ti", "Ti", "Ti", "Ti", "Ti", "Ti", "Ti", "Ti", "Ti", "Ti", "Ti", "Ti", "Ti", "Ti", "Ti", "Ti", "Ti", "Ti", "Ti", "Ti", "Ti", "Ti", "Cl"], "cell": [[9.2738, 0.0, 0.0], [0.0, 10.582654, 0.0], [2.086605, -4.938572, 19.524311]], "positions": [[8.277978, -0.032894, 15.130412], [10.495317, 6.086947, 14.886483], [7.606689, 2.820784, 15.811141], [10.355679, -1.564468, 15.544693], [7.992491, 5.618178, 16.396983], [10.230207, 1.177546, 16.431386], [7.945831, -2.096453, 17.167862], [10.104922, 4.039311, 16.871447], [7.910159, 0.690396, 17.968702], [10.292092, -3.713901, 17.59939], [7.835099, 3.526798, 18.508248], [10.212637, -0.924416, 18.411963], [7.944666, -4.148191, 19.145948], [10.219895, 1.940096, 19.105022], [1.173117, 3.623045, 0.467471], [3.456833, 9.730109, 0.17967], [1.179452, 6.46697, 1.165237], [3.479042, 1.941581, 0.899085], [1.097826, 9.296952, 1.807102], [3.506308, 4.820259, 1.613877], [1.218777, 1.601595, 2.677792], [3.450305, 7.662699, 2.306033], [1.138355, 4.45093, 3.189708], [3.306089, -0.134138, 2.985004], [1.099627, 7.331719, 3.973003], [3.674249, 2.677689, 3.616857], [0.811776, -0.336075, 4.657022], [3.178306, 5.68789, 4.387552], [9.237991, 2.612127, 14.09222], [3.217884, -2.723775, 14.471521], [8.842678, 5.295448, 13.415775], [1.938385, 0.7813, 13.759304], [9.524137, -2.425749, 12.809569], [2.132319, 3.74671, 13.093793], [9.116012, 0.412921, 12.212439], [2.189715, 6.486917, 12.124545], [9.168302, 3.372696, 11.346987], [2.380033, -1.222148, 11.792454], [9.150176, 6.138692, 10.513991], [2.181357, 1.669479, 11.0718], [9.286194, -1.581583, 10.154845], [2.268293, 4.474523, 10.151157], [9.190273, 1.289665, 9.448114], [2.168433, 7.41264, 9.451916], [9.240555, 4.096571, 8.428977], [2.289844, -0.34091, 8.965521], [9.096099, 7.066066, 7.808181], [2.264673, 2.417672, 8.217213], [9.21239, -0.724074, 7.452888], [2.355018, 5.388836, 7.409545], [9.368823, 1.934147, 6.552937], [1.893029, 8.213865, 6.704203], [9.58823, 5.0759, 5.829603], [2.647147, 0.461966, 6.000485], [8.216421, 8.444114, 5.11268], [2.196799, 3.17982, 5.520081], [3.645084, -0.030895, 15.127734], [5.850749, 6.090646, 14.891134], [2.964413, 2.823329, 15.81758], [5.710025, -1.569411, 15.53108], [3.351176, 5.619589, 16.42387], [5.606999, 1.17469, 16.425598], [3.310532, -2.087423, 17.211674], [5.466894, 4.032886, 16.862128], [3.269616, 0.705631, 17.956554], [5.623158, -3.721474, 17.600648], [3.195747, 3.563454, 18.540792], [5.582693, -0.914643, 18.389863], [3.271722, -4.180199, 19.276582], [5.587584, 1.948707, 19.097619], [5.792255, 3.562737, 0.471407], [8.042113, 9.728236, 0.205129], [5.822123, 6.422406, 1.183716], [8.183839, 2.001991, 0.969047], [5.72088, 9.209501, 1.813703], [8.110111, 4.810775, 1.641246], [5.827786, 1.383881, 2.215093], [8.101846, 7.670874, 2.31545], [5.833504, 4.383027, 3.239276], [8.041144, -0.152473, 2.91059], [5.738583, 7.274323, 3.982893], [8.304786, 2.697276, 3.859399], [5.479415, -0.388627, 4.555387], [7.817969, 5.74233, 4.449175], [4.597518, 2.612614, 14.092397], [7.862409, -2.721279, 14.460494], [4.195667, 5.303735, 13.429022], [6.569032, 0.775511, 13.764367], [4.87407, -2.423528, 12.807858], [6.768578, 3.750838, 13.113067], [4.478633, 0.419276, 12.19497], [6.816989, 6.473286, 12.141904], [4.544585, 3.391513, 11.358277], [7.020352, -1.241663, 11.814523], [4.52113, 6.151984, 10.512532], [6.813544, 1.655911, 11.108586], [4.607208, -1.582052, 10.13209], [6.918487, 4.496243, 10.167285], [4.505365, 1.3343, 9.438276], [6.825441, 7.470685, 9.491017], [4.660518, 4.132235, 8.47247], [6.911516, -0.362612, 9.069556], [4.414654, 7.114096, 7.833971], [6.871801, 2.285716, 8.391346], [4.632266, -0.610876, 7.375971], [6.929327, 5.658927, 7.448636], [4.628394, 2.124183, 6.588695], [6.481714, 8.300747, 6.698393], [4.867707, 5.131699, 5.868659], [7.2349, 0.535951, 6.110791], [3.602484, 8.403523, 5.088396], [7.194815, 3.553393, 6.187756], [5.996849, 2.137649, 4.545398]]}, "relaxed_by_dft_angstrom": {"symbols": ["Ti", "Ti", "Ti", "Ti", "Ti", "Ti", "Ti", "Ti", "Ti", "Ti", "Ti", "Ti", "Ti", "Ti", "Ti", "Ti", "Ti", "Ti", "Ti", "Ti", "Ti", "Ti", "Ti", "Ti", "Ti", "Ti", "Ti", "Ti", "Ti", "Ti", "Ti", "Ti", "Ti", "Ti", "Ti", "Ti", "Ti", "Ti", "Ti", "Ti", "Ti", "Ti", "Ti", "Ti", "Ti", "Ti", "Ti", "Ti", "Ti", "Ti", "Ti", "Ti", "Ti", "Ti", "Ti", "Ti", "Ti", "Ti", "Ti", "Ti", "Ti", "Ti", "Ti", "Ti", "Ti", "Ti", "Ti", "Ti", "Ti", "Ti", "Ti", "Ti", "Ti", "Ti", "Ti", "Ti", "Ti", "Ti", "Ti", "Ti", "Ti", "Ti", "Ti", "Ti", "Ti", "Ti", "Ti", "Ti", "Ti", "Ti", "Ti", "Ti", "Ti", "Ti", "Ti", "Ti", "Ti", "Ti", "Ti", "Ti", "Ti", "Ti", "Ti", "Ti", "Ti", "Ti", "Ti", "Ti", "Ti", "Ti", "Ti", "Ti", "Cl"], "cell": [[9.2738, 0.0, 0.0], [0.0, 10.582654, 0.0], [2.086605, -4.938572, 19.524311]], "positions": [[8.289056, -0.03662, 15.113297], [10.497469, 6.082451, 14.889378], [7.600484, 2.804399, 15.813668], [10.354262, -1.571579, 15.543624], [7.989026, 5.60183, 16.396606], [10.229028, 1.149468, 16.432699], [7.935624, -2.115111, 17.160777], [10.098975, 4.018576, 16.860811], [7.904635, 0.668662, 17.982553], [10.298338, -3.741823, 17.599314], [7.830172, 3.523082, 18.513443], [10.205957, -0.953947, 18.398343], [7.952846, -4.169652, 19.158584], [10.215787, 1.935871, 19.088704], [1.180333, 3.614383, 0.45725], [3.459863, 9.704564, 0.178361], [1.171755, 6.481901, 1.164898], [3.493274, 1.918774, 0.910697], [1.111655, 9.306514, 1.808224], [3.502148, 4.81716, 1.592835], [1.238653, 1.600584, 2.682698], [3.447053, 7.65816, 2.32188], [1.144427, 4.460973, 3.150756], [3.294749, -0.091047, 3.019363], [1.08379, 7.358094, 3.9878], [3.682072, 2.735404, 3.61566], [0.736243, -0.320067, 4.723514], [3.181664, 5.650886, 4.344662], [9.238902, 2.614192, 14.095963], [3.216561, -2.725765, 14.470345], [8.844523, 5.303412, 13.42745], [1.925944, 0.777156, 13.780928], [9.52019, -2.417977, 12.808467], [2.134479, 3.766584, 13.109289], [9.124899, 0.428223, 12.217613], [2.193824, 6.491721, 12.130037], [9.174279, 3.396354, 11.357342], [2.378473, -1.203621, 11.791704], [9.163312, 6.142426, 10.519234], [2.17986, 1.695634, 11.100498], [9.273283, -1.589632, 10.154447], [2.300505, 4.48894, 10.145947], [9.195567, 1.278855, 9.489639], [2.173857, 7.413217, 9.46832], [9.261857, 4.103612, 8.433464], [2.282673, -0.331426, 8.989387], [9.081678, 7.090342, 7.815814], [2.268584, 2.415276, 8.239613], [9.206428, -0.697224, 7.472108], [2.343895, 5.387628, 7.401621], [9.355652, 1.942087, 6.608514], [1.909543, 8.215201, 6.743992], [9.584192, 5.067785, 5.813766], [2.658771, 0.449393, 5.992359], [8.175652, 8.425886, 5.110596], [2.125558, 3.121214, 5.485871], [3.661811, -0.035682, 15.103031], [5.856143, 6.088338, 14.888547], [2.959367, 2.804049, 15.821415], [5.707406, -1.58607, 15.526769], [3.352648, 5.599435, 16.406945], [5.607762, 1.144431, 16.430777], [3.304965, -2.10287, 17.199808], [5.461917, 4.006851, 16.849038], [3.269323, 0.68601, 17.96012], [5.624895, -3.754304, 17.60611], [3.1915, 3.559789, 18.533744], [5.58078, -0.950138, 18.382633], [3.28624, -4.197384, 19.258721], [5.577164, 1.942529, 19.08968], [5.793617, 3.538676, 0.46144], [8.059927, 9.70893, 0.19861], [5.809148, 6.447198, 1.172522], [8.217036, 1.971276, 0.952234], [5.721314, 9.234488, 1.821454], [8.106386, 4.802477, 1.603487], [5.891628, 1.429881, 2.311762], [8.090124, 7.659669, 2.309861], [5.840217, 4.411297, 3.237474], [8.040875, -0.154096, 2.954809], [5.721215, 7.245516, 4.009423], [8.360345, 2.729011, 3.851326], [5.400865, -0.387717, 4.561994], [7.846541, 5.711379, 4.383266], [4.596015, 2.612752, 14.08977], [7.867238, -2.721351, 14.456282], [4.200887, 5.309608, 13.432035], [6.547866, 0.776192, 13.781583], [4.86499, -2.418469, 12.797346], [6.769739, 3.763586, 13.115315], [4.488372, 0.430247, 12.185285], [6.831808, 6.482117, 12.13777], [4.549568, 3.400977, 11.358338], [7.019751, -1.224513, 11.824179], [4.534545, 6.157424, 10.527059], [6.812679, 1.684029, 11.111778], [4.603934, -1.582937, 10.121447], [6.93393, 4.511203, 10.153459], [4.491663, 1.3294, 9.452362], [6.83455, 7.463163, 9.509152], [4.71486, 4.174041, 8.419947], [6.90201, -0.342252, 9.072877], [4.402643, 7.115023, 7.861501], [6.896908, 2.262575, 8.346698], [4.60463, -0.591517, 7.372168], [6.934647, 5.726498, 7.368116], [4.631844, 2.114586, 6.54608], [6.475564, 8.360268, 6.736301], [4.820251, 5.144823, 5.866427], [7.288674, 0.538234, 6.043511], [3.561203, 8.359397, 5.072321], [7.200947, 3.552817, 6.180867], [6.008477, 2.185667, 4.577208]]}}, {"cell": "Σ13(31-40) tilt boundary with one Cl", "site": "in place of one Ti, 0.8 Å from site 1, 6 neighbours at 2.37–2.55 Å and the next at 3.24", "energy_from_the_grain_eV": 0.109, "k_mesh": [4, 3, 2], "energy_eV": -279058.7760064118, "stress_GPa": [[-3.1094, -0.3832, -0.6161], [-0.3832, -0.8161, 0.0028], [-0.6161, 0.0028, -0.5725]], "total_site_moment_bohr_magnetons": 0.0, "start_made_by": "relaxation in the learned potential PET-MAD", "start_angstrom": {"symbols": ["Ti", "Ti", "Ti", "Ti", "Ti", "Ti", "Ti", "Ti", "Ti", "Ti", "Ti", "Ti", "Ti", "Ti", "Ti", "Ti", "Ti", "Ti", "Ti", "Ti", "Ti", "Ti", "Ti", "Ti", "Ti", "Ti", "Ti", "Ti", "Ti", "Ti", "Ti", "Ti", "Ti", "Ti", "Ti", "Ti", "Ti", "Ti", "Ti", "Ti", "Ti", "Ti", "Ti", "Ti", "Ti", "Ti", "Ti", "Ti", "Ti", "Ti", "Ti", "Ti", "Ti", "Ti", "Ti", "Ti", "Ti", "Ti", "Ti", "Ti", "Ti", "Ti", "Ti", "Ti", "Ti", "Ti", "Ti", "Ti", "Ti", "Ti", "Ti", "Ti", "Ti", "Ti", "Ti", "Ti", "Ti", "Ti", "Ti", "Ti", "Ti", "Ti", "Ti", "Ti", "Ti", "Ti", "Ti", "Ti", "Cl", "Ti", "Ti", "Ti", "Ti", "Ti", "Ti", "Ti", "Ti", "Ti", "Ti", "Ti", "Ti", "Ti", "Ti", "Ti", "Ti", "Ti", "Ti", "Ti", "Ti", "Ti", "Ti", "Ti"], "cell": [[9.2738, 0.0, 0.0], [0.0, 10.582654, 0.0], [2.086605, -4.938572, 19.524311]], "positions": [[8.340577, -0.095981, 15.033831], [10.607486, 6.079689, 14.900801], [7.641237, 2.874062, 15.864507], [10.531665, -1.634608, 15.388917], [8.063145, 5.619509, 16.466816], [10.31144, 1.110752, 16.36985], [8.038564, -1.994037, 17.181085], [10.139602, 4.026853, 16.900317], [7.95775, 0.754253, 17.982801], [10.319815, -3.710618, 17.66167], [7.867536, 3.64871, 18.595554], [10.313949, -0.914823, 18.33838], [7.982929, -4.092701, 19.331002], [10.237723, 2.014886, 19.068695], [1.206261, 3.642591, 0.447035], [3.468658, 9.795859, 0.269102], [1.177901, 6.581231, 1.177364], [3.581718, 2.04083, 1.008573], [1.116142, 9.404663, 1.908555], [3.493526, 4.92999, 1.557713], [1.290812, 1.632522, 2.665381], [3.440413, 7.739697, 2.370411], [1.136808, 4.513378, 3.132019], [3.391801, 0.03617, 3.134382], [1.028121, 7.258413, 4.03983], [3.781674, 2.852985, 3.707657], [0.880476, -0.411363, 4.651434], [3.113202, 5.717855, 4.419218], [9.248254, 2.633927, 14.138019], [3.583295, -2.808843, 14.19536], [8.793258, 5.3332, 13.429142], [2.025543, 0.764159, 13.694439], [9.507363, -2.35087, 12.761339], [2.144862, 3.637595, 13.166382], [9.183157, 0.441484, 12.140537], [1.98173, 6.313358, 12.163222], [9.156012, 3.347279, 11.422101], [2.361471, -1.236048, 11.668294], [8.869826, 6.152476, 10.710663], [2.170996, 1.651834, 10.984817], [9.18624, -1.591201, 10.152248], [2.154732, 4.457136, 10.117373], [9.142249, 1.285921, 9.363459], [2.010659, 7.334473, 9.488464], [9.148546, 4.084152, 8.579445], [2.233785, -0.418819, 8.974428], [8.978346, 6.924924, 7.810354], [2.219854, 2.388565, 8.14723], [9.172672, -0.796767, 7.433337], [2.26557, 5.269052, 7.377088], [9.251888, 1.956555, 6.459393], [1.842663, 8.12025, 6.76408], [9.420739, 4.890086, 5.846143], [2.53194, 0.405134, 6.106914], [8.16359, 8.389443, 5.116611], [2.139081, 3.075595, 5.409482], [3.654075, 0.014134, 15.226952], [5.883285, 6.033698, 15.02779], [3.019021, 2.843382, 15.895821], [5.868957, -1.52779, 15.521885], [3.399611, 5.688144, 16.47093], [5.671793, 1.16869, 16.449761], [3.415354, -2.111571, 17.063018], [5.488535, 4.048149, 16.964601], [3.316311, 0.773766, 18.004701], [5.730468, -3.675766, 17.676086], [3.219039, 3.65503, 18.610539], [5.621865, -0.907837, 18.375266], [3.350431, -4.07206, 19.274865], [5.606163, 2.034091, 19.108654], [5.85164, 3.661508, 0.440149], [8.105254, 9.789077, 0.263084], [5.823111, 6.581492, 1.172151], [8.216151, 2.040172, 0.99045], [5.748491, 9.392702, 1.908452], [8.136136, 4.926877, 1.538616], [5.93535, 1.640964, 2.671203], [8.080284, 7.741344, 2.361449], [5.785602, 4.51568, 3.127715], [8.028143, 0.022366, 3.120172], [5.671568, 7.266056, 4.043915], [8.421193, 2.848152, 3.713921], [5.529918, -0.400551, 4.642152], [7.748256, 5.713116, 4.419461], [4.681942, 2.634515, 14.197423], [7.995647, -2.838675, 14.584578], [4.138129, 5.184402, 13.513387], [6.715823, 1.042184, 13.725873], [4.718162, -1.796271, 12.296845], [6.743422, 3.915464, 13.075928], [4.519971, 0.586605, 12.182556], [6.259897, 6.767274, 12.367943], [4.475719, 3.329308, 11.404887], [7.029131, -1.121618, 11.981138], [4.295545, 6.053059, 10.495406], [6.817727, 1.723788, 11.020983], [4.571183, -1.739476, 9.933043], [6.790505, 4.51773, 10.260459], [4.497997, 1.219707, 9.423569], [6.717567, 7.322656, 9.438754], [4.564014, 4.018625, 8.554035], [6.876383, -0.37984, 9.08196], [4.319668, 6.934915, 7.78239], [6.851392, 2.372465, 8.177938], [4.601333, -0.72596, 7.376961], [6.881367, 5.303039, 7.385601], [4.611239, 1.963662, 6.435592], [6.484533, 8.132835, 6.786846], [4.795928, 4.892808, 5.825579], [7.181742, 0.399762, 6.123083], [3.512449, 8.40414, 5.093782], [6.78482, 3.089549, 5.433675]]}, "relaxed_by_dft_angstrom": {"symbols": ["Ti", "Ti", "Ti", "Ti", "Ti", "Ti", "Ti", "Ti", "Ti", "Ti", "Ti", "Ti", "Ti", "Ti", "Ti", "Ti", "Ti", "Ti", "Ti", "Ti", "Ti", "Ti", "Ti", "Ti", "Ti", "Ti", "Ti", "Ti", "Ti", "Ti", "Ti", "Ti", "Ti", "Ti", "Ti", "Ti", "Ti", "Ti", "Ti", "Ti", "Ti", "Ti", "Ti", "Ti", "Ti", "Ti", "Ti", "Ti", "Ti", "Ti", "Ti", "Ti", "Ti", "Ti", "Ti", "Ti", "Ti", "Ti", "Ti", "Ti", "Ti", "Ti", "Ti", "Ti", "Ti", "Ti", "Ti", "Ti", "Ti", "Ti", "Ti", "Ti", "Ti", "Ti", "Ti", "Ti", "Ti", "Ti", "Ti", "Ti", "Ti", "Ti", "Ti", "Ti", "Ti", "Ti", "Ti", "Ti", "Cl", "Ti", "Ti", "Ti", "Ti", "Ti", "Ti", "Ti", "Ti", "Ti", "Ti", "Ti", "Ti", "Ti", "Ti", "Ti", "Ti", "Ti", "Ti", "Ti", "Ti", "Ti", "Ti", "Ti"], "cell": [[9.2738, 0.0, 0.0], [0.0, 10.582654, 0.0], [2.086605, -4.938572, 19.524311]], "positions": [[8.34273, -0.096132, 15.056603], [10.614934, 6.049735, 14.917657], [7.627725, 2.862476, 15.8583], [10.54648, -1.711096, 15.278893], [8.068714, 5.603906, 16.484217], [10.319714, 1.084711, 16.388718], [8.052085, -1.984097, 17.176218], [10.149812, 4.000434, 16.900741], [7.963723, 0.750062, 17.999195], [10.318787, -3.730982, 17.658079], [7.886676, 3.63846, 18.599824], [10.321463, -0.899439, 18.327048], [7.985034, -4.098069, 19.33253], [10.258764, 2.006898, 19.076702], [1.215622, 3.633066, 0.442294], [3.479632, 9.78915, 0.278748], [1.196618, 6.572647, 1.183177], [3.59833, 2.044722, 1.012475], [1.128254, 9.385273, 1.918016], [3.509672, 4.916595, 1.551763], [1.303472, 1.625433, 2.654148], [3.458708, 7.726845, 2.378526], [1.155677, 4.504039, 3.134245], [3.403812, 0.027562, 3.133454], [1.039086, 7.256665, 4.050595], [3.784378, 2.839691, 3.715379], [0.879813, -0.400527, 4.660215], [3.11937, 5.705401, 4.417871], [9.243091, 2.647514, 14.187451], [3.68075, -2.848414, 14.160267], [8.783317, 5.336692, 13.446075], [2.025524, 0.840314, 13.690616], [9.40462, -2.34732, 12.703434], [2.113787, 3.652387, 13.148725], [9.147741, 0.450835, 12.134872], [1.951682, 6.369855, 12.186638], [9.124571, 3.30482, 11.437428], [2.317903, -1.210859, 11.701326], [8.901532, 6.116662, 10.679258], [2.152622, 1.641027, 10.97381], [9.186231, -1.585783, 10.141142], [2.132967, 4.468575, 10.155157], [9.110029, 1.292288, 9.364835], [2.024385, 7.34741, 9.48721], [9.154891, 4.058848, 8.550629], [2.21362, -0.399009, 8.9705], [8.976002, 6.922968, 7.821827], [2.217554, 2.395864, 8.159005], [9.159338, -0.800551, 7.429865], [2.247736, 5.292342, 7.373494], [9.247128, 1.94847, 6.479816], [1.845415, 8.128643, 6.777805], [9.403551, 4.886663, 5.847523], [2.534525, 0.404221, 6.10335], [8.162955, 8.392224, 5.103462], [2.130727, 3.078619, 5.424841], [3.637024, 0.020276, 15.228211], [5.93491, 6.010794, 15.011596], [3.01375, 2.834498, 15.879145], [5.840323, -1.540681, 15.551294], [3.416201, 5.687917, 16.452932], [5.670167, 1.177347, 16.446857], [3.384484, -2.108754, 17.063208], [5.49675, 4.043571, 16.954272], [3.340191, 0.768981, 18.00491], [5.738945, -3.659873, 17.658876], [3.239063, 3.651276, 18.601899], [5.620552, -0.910519, 18.381773], [3.361425, -4.083878, 19.277868], [5.620981, 2.035938, 19.120465], [5.870789, 3.65423, 0.435534], [8.118385, 9.776227, 0.264714], [5.843198, 6.570053, 1.183971], [8.22873, 2.031199, 0.983802], [5.763494, 9.383474, 1.91747], [8.154653, 4.906721, 1.541428], [5.950276, 1.639502, 2.675678], [8.092766, 7.729192, 2.363536], [5.795654, 4.506626, 3.13319], [8.04107, 0.016846, 3.117739], [5.681309, 7.260929, 4.068401], [8.435346, 2.83735, 3.71897], [5.530737, -0.404076, 4.649991], [7.75821, 5.708139, 4.41044], [4.682627, 2.640979, 14.204605], [7.98586, -2.850065, 14.606699], [4.092003, 5.191701, 13.507508], [6.739837, 1.071479, 13.715495], [4.723099, -1.797243, 12.30421], [6.721992, 3.931781, 13.034175], [4.501949, 0.586413, 12.195128], [6.303376, 6.788388, 12.397105], [4.431295, 3.342502, 11.377208], [6.993282, -1.049, 11.903597], [4.30969, 6.086899, 10.555756], [6.790702, 1.73779, 11.022594], [4.5511, -1.700379, 9.942605], [6.802551, 4.502887, 10.225606], [4.485255, 1.233984, 9.395771], [6.723431, 7.37764, 9.463278], [4.535593, 4.043955, 8.56106], [6.861293, -0.360921, 9.041718], [4.318913, 6.927195, 7.770337], [6.831932, 2.416896, 8.167027], [4.568434, -0.746547, 7.38088], [6.877212, 5.321042, 7.407909], [4.610453, 1.956789, 6.441937], [6.497091, 8.139741, 6.79507], [4.785759, 4.8755, 5.843778], [7.182884, 0.403382, 6.122688], [3.511953, 8.393725, 5.097756], [6.786264, 3.085935, 5.431576]]}}, {"cell": "clean (10-11) twin boundary", "k_mesh": [4, 6, 1], "energy_eV": -210366.14538684112, "stress_GPa": [[1.9174, 0.0083, -0.1148], [0.0083, -0.379, 0.297], [-0.1148, 0.297, -0.4918]], "total_site_moment_bohr_magnetons": 0.0, "start_made_by": "relaxation in the learned potential PET-MAD", "start_angstrom": {"symbols": ["Ti", "Ti", "Ti", "Ti", "Ti", "Ti", "Ti", "Ti", "Ti", "Ti", "Ti", "Ti", "Ti", "Ti", "Ti", "Ti", "Ti", "Ti", "Ti", "Ti", "Ti", "Ti", "Ti", "Ti", "Ti", "Ti", "Ti", "Ti", "Ti", "Ti", "Ti", "Ti", "Ti", "Ti", "Ti", "Ti", "Ti", "Ti", "Ti", "Ti", "Ti", "Ti", "Ti", "Ti", "Ti", "Ti", "Ti", "Ti", "Ti", "Ti", "Ti", "Ti", "Ti", "Ti", "Ti", "Ti", "Ti", "Ti", "Ti", "Ti", "Ti", "Ti", "Ti", "Ti", "Ti", "Ti", "Ti", "Ti", "Ti", "Ti", "Ti", "Ti", "Ti", "Ti", "Ti", "Ti", "Ti", "Ti", "Ti", "Ti", "Ti", "Ti", "Ti", "Ti"], "cell": [[8.8053, -0.0, 0.0], [-1.46755, 5.287906, 0.0], [-0.073378, 0.969449, 31.313173]], "positions": [[3.486124, 5.436102, 23.640529], [3.490704, 1.723911, 25.576501], [2.013436, 4.234139, 25.853377], [0.542851, 2.951038, 27.968863], [3.483304, 5.728514, 27.950425], [2.016021, 4.259084, 30.094539], [0.551189, 1.717879, 30.318815], [3.560421, 4.540173, 1.024664], [2.095589, 1.998968, 1.24894], [0.628306, 0.529538, 3.393053], [3.568759, 3.307015, 3.374616], [2.098174, 2.023913, 5.490102], [3.556006, 4.534141, 5.766978], [0.625486, 0.82195, 7.702949], [2.029194, 2.969499, 23.308551], [0.556047, 1.35005, 21.420337], [3.504996, 4.187497, 21.060325], [2.030999, 2.549173, 19.199311], [2.048123, 5.394744, 18.825165], [3.50841, 3.748591, 16.974285], [2.059592, 1.309107, 16.595718], [2.052018, 4.948945, 14.74776], [0.6032, 2.509461, 14.369194], [2.063487, 0.863308, 12.518314], [2.080611, 3.708879, 12.144168], [0.606614, 2.070555, 10.283154], [3.555563, 4.908002, 9.923141], [2.082416, 3.288553, 8.034928], [6.421224, 5.436102, 23.640529], [6.425804, 1.723911, 25.576501], [4.948536, 4.234139, 25.853377], [3.477951, 2.951038, 27.968863], [6.418404, 5.728514, 27.950425], [4.951121, 4.259084, 30.094539], [3.486289, 1.717879, 30.318815], [6.495521, 4.540173, 1.024664], [5.030689, 1.998968, 1.24894], [3.563406, 0.529538, 3.393053], [6.503859, 3.307015, 3.374616], [5.033274, 2.023913, 5.490102], [6.491106, 4.534141, 5.766978], [3.560586, 0.82195, 7.702949], [4.964294, 2.969499, 23.308551], [3.491147, 1.35005, 21.420337], [6.440096, 4.187497, 21.060325], [4.966099, 2.549173, 19.199311], [4.983223, 5.394744, 18.825165], [6.44351, 3.748591, 16.974285], [4.994692, 1.309107, 16.595718], [4.987118, 4.948945, 14.74776], [3.5383, 2.509461, 14.369194], [4.998587, 0.863308, 12.518314], [5.015711, 3.708879, 12.144168], [3.541714, 2.070555, 10.283154], [6.490663, 4.908002, 9.923141], [5.017516, 3.288553, 8.034928], [0.551024, 5.436102, 23.640529], [0.555604, 1.723911, 25.576501], [-0.921664, 4.234139, 25.853377], [6.413051, 2.951038, 27.968863], [0.548204, 5.728514, 27.950425], [-0.919079, 4.259084, 30.094539], [6.421389, 1.717879, 30.318815], [0.625321, 4.540173, 1.024664], [7.965789, 1.998968, 1.24894], [6.498506, 0.529538, 3.393053], [0.633659, 3.307015, 3.374616], [7.968374, 2.023913, 5.490102], [0.620906, 4.534141, 5.766978], [6.495686, 0.82195, 7.702949], [7.899394, 2.969499, 23.308551], [6.426247, 1.35005, 21.420337], [0.569896, 4.187497, 21.060325], [7.901199, 2.549173, 19.199311], [-0.886977, 5.394744, 18.825165], [0.57331, 3.748591, 16.974285], [7.929792, 1.309107, 16.595718], [-0.883082, 4.948945, 14.74776], [6.4734, 2.509461, 14.369194], [7.933687, 0.863308, 12.518314], [-0.854489, 3.708879, 12.144168], [6.476814, 2.070555, 10.283154], [0.620463, 4.908002, 9.923141], [-0.852684, 3.288553, 8.034928]]}, "relaxed_by_dft_angstrom": {"symbols": ["Ti", "Ti", "Ti", "Ti", "Ti", "Ti", "Ti", "Ti", "Ti", "Ti", "Ti", "Ti", "Ti", "Ti", "Ti", "Ti", "Ti", "Ti", "Ti", "Ti", "Ti", "Ti", "Ti", "Ti", "Ti", "Ti", "Ti", "Ti", "Ti", "Ti", "Ti", "Ti", "Ti", "Ti", "Ti", "Ti", "Ti", "Ti", "Ti", "Ti", "Ti", "Ti", "Ti", "Ti", "Ti", "Ti", "Ti", "Ti", "Ti", "Ti", "Ti", "Ti", "Ti", "Ti", "Ti", "Ti", "Ti", "Ti", "Ti", "Ti", "Ti", "Ti", "Ti", "Ti", "Ti", "Ti", "Ti", "Ti", "Ti", "Ti", "Ti", "Ti", "Ti", "Ti", "Ti", "Ti", "Ti", "Ti", "Ti", "Ti", "Ti", "Ti", "Ti", "Ti"], "cell": [[8.8053, 0.0, 0.0], [-1.46755, 5.287906, 0.0], [-0.073378, 0.969449, 31.313173]], "positions": [[3.495286, 5.414456, 23.63594], [3.494652, 1.707471, 25.536297], [2.023453, 4.215751, 25.852533], [0.554068, 2.956346, 27.962268], [3.489871, 5.748814, 27.931642], [2.02027, 4.261156, 30.074581], [0.552258, 1.728696, 30.354635], [3.559352, 4.529356, 0.988843], [2.09134, 1.996896, 1.268897], [0.621739, 0.509238, 3.411836], [3.557542, 3.301706, 3.381211], [2.088157, 2.042301, 5.490946], [3.552058, 4.550581, 5.807181], [0.616324, 0.843596, 7.707539], [2.031868, 2.946477, 23.2965], [0.565775, 1.336462, 21.414758], [3.506016, 4.17412, 21.056302], [2.039961, 2.541914, 19.194436], [2.046486, 5.387071, 18.822816], [3.515363, 3.746804, 16.9704], [2.055124, 1.305577, 16.597514], [2.056486, 4.952475, 14.745965], [0.596247, 2.511248, 14.373079], [2.065124, 0.870981, 12.520663], [2.071649, 3.716138, 12.149042], [0.605594, 2.083932, 10.287177], [3.545835, 4.92159, 9.92872], [2.079742, 3.311575, 8.046978], [6.430386, 5.414456, 23.63594], [6.429752, 1.707471, 25.536297], [4.958553, 4.215751, 25.852533], [3.489168, 2.956346, 27.962268], [6.424971, 5.748814, 27.931642], [4.95537, 4.261156, 30.074581], [3.487358, 1.728696, 30.354635], [6.494452, 4.529356, 0.988843], [5.02644, 1.996896, 1.268897], [3.556839, 0.509238, 3.411836], [6.492642, 3.301706, 3.381211], [5.023257, 2.042301, 5.490946], [6.487158, 4.550581, 5.807181], [3.551424, 0.843596, 7.707539], [4.966968, 2.946477, 23.2965], [3.500875, 1.336462, 21.414758], [6.441116, 4.17412, 21.056302], [4.975061, 2.541914, 19.194436], [4.981586, 5.387071, 18.822816], [6.450463, 3.746804, 16.9704], [4.990224, 1.305577, 16.597514], [4.991586, 4.952475, 14.745965], [3.531347, 2.511248, 14.373079], [5.000224, 0.870981, 12.520663], [5.006749, 3.716138, 12.149042], [3.540694, 2.083932, 10.287177], [6.480935, 4.92159, 9.92872], [5.014842, 3.311575, 8.046978], [0.560186, 5.414456, 23.63594], [0.559552, 1.707471, 25.536297], [-0.911647, 4.215751, 25.852533], [6.424268, 2.956346, 27.962268], [0.554771, 5.748814, 27.931642], [-0.91483, 4.261156, 30.074581], [6.422458, 1.728696, 30.354635], [0.624252, 4.529356, 0.988843], [7.96154, 1.996896, 1.268897], [6.491939, 0.509238, 3.411836], [0.622442, 3.301706, 3.381211], [7.958357, 2.042301, 5.490946], [0.616958, 4.550581, 5.807181], [6.486524, 0.843596, 7.707539], [7.902068, 2.946477, 23.2965], [6.435975, 1.336462, 21.414758], [0.570916, 4.17412, 21.056302], [7.910161, 2.541914, 19.194436], [-0.888614, 5.387071, 18.822816], [0.580263, 3.746804, 16.9704], [7.925324, 1.305577, 16.597514], [-0.878614, 4.952475, 14.745965], [6.466447, 2.511248, 14.373079], [7.935324, 0.870981, 12.520663], [-0.863451, 3.716138, 12.149042], [6.475794, 2.083932, 10.287177], [0.610735, 4.92159, 9.92872], [-0.855358, 3.311575, 8.046978]]}}, {"cell": "(10-11) twin boundary with one Cl", "site": "interstitial, with like sites only 2.92 Å apart, 6 neighbours at 2.29–2.30 Å and the next at 3.51", "energy_from_the_grain_eV": -0.289, "k_mesh": [4, 6, 1], "energy_eV": -211450.735337833, "stress_GPa": [[0.5011, -0.069, -0.306], [-0.069, -1.7543, 0.3183], [-0.306, 0.3183, -1.6264]], "total_site_moment_bohr_magnetons": 0.0, "start_made_by": "relaxation in the learned potential PET-MAD", "start_angstrom": {"symbols": ["Ti", "Ti", "Ti", "Ti", "Ti", "Ti", "Ti", "Ti", "Ti", "Ti", "Ti", "Ti", "Ti", "Ti", "Ti", "Ti", "Ti", "Ti", "Ti", "Ti", "Ti", "Ti", "Ti", "Ti", "Ti", "Ti", "Ti", "Ti", "Ti", "Ti", "Ti", "Ti", "Ti", "Ti", "Ti", "Ti", "Ti", "Ti", "Ti", "Ti", "Ti", "Ti", "Ti", "Ti", "Ti", "Ti", "Ti", "Ti", "Ti", "Ti", "Ti", "Ti", "Ti", "Ti", "Ti", "Ti", "Ti", "Ti", "Ti", "Ti", "Ti", "Ti", "Ti", "Ti", "Ti", "Ti", "Ti", "Ti", "Ti", "Ti", "Ti", "Ti", "Ti", "Ti", "Ti", "Ti", "Ti", "Ti", "Ti", "Ti", "Ti", "Ti", "Ti", "Ti", "Cl"], "cell": [[8.8053, 0.0, 0.0], [-1.46755, 5.287906, 0.0], [-0.073378, 0.969449, 31.313173]], "positions": [[3.469166, 5.423458, 23.601782], [3.456721, 1.738544, 25.468134], [1.987672, 4.237088, 25.814007], [0.537407, 2.96412, 27.86068], [3.502603, 5.803674, 27.793363], [2.117145, 4.450396, 29.863838], [0.564919, 1.594294, 30.284705], [3.62212, 4.554193, 1.047065], [2.25729, 1.967166, 1.483796], [0.671553, 0.493443, 3.481243], [3.618864, 3.273241, 3.467327], [2.110451, 2.028608, 5.548814], [3.559707, 4.528819, 5.910191], [0.632442, 0.844844, 7.765351], [2.023822, 2.963073, 23.242299], [0.548722, 1.340189, 21.39127], [3.493864, 4.185211, 21.018946], [2.027829, 2.542957, 19.180715], [2.04334, 5.394822, 18.798849], [3.509031, 3.746843, 16.971674], [2.056988, 1.312202, 16.591697], [2.055806, 4.952108, 14.764886], [0.604998, 2.516877, 14.38337], [2.070083, 0.869026, 12.554826], [2.085014, 3.721896, 12.174986], [0.617784, 2.078814, 10.341797], [3.565002, 4.926529, 9.969864], [2.101223, 3.298646, 8.120582], [6.405512, 5.420742, 23.586078], [6.423934, 1.73521, 25.446248], [4.93692, 4.221834, 25.780533], [3.459419, 2.980572, 27.926008], [6.384082, 5.808174, 27.841811], [4.914909, 4.286852, 30.045761], [3.523143, 1.800138, 30.398879], [6.460499, 4.463892, 0.95756], [5.068733, 1.977177, 1.310678], [3.59956, 0.455856, 3.514628], [6.524223, 3.283457, 3.430431], [5.046722, 2.042195, 5.575907], [6.52692, 4.525485, 5.888306], [3.578129, 0.843288, 7.770362], [4.947033, 2.961434, 23.22727], [3.482548, 1.339101, 21.383648], [6.432523, 4.184719, 21.011407], [4.961526, 2.543674, 19.181703], [4.975737, 5.3951, 18.799501], [6.444246, 3.747169, 16.97475], [4.992529, 1.311934, 16.591477], [4.991113, 4.952095, 14.764962], [3.539395, 2.51686, 14.381691], [5.007904, 0.868929, 12.55694], [5.022116, 3.720355, 12.174736], [3.551119, 2.07931, 10.345033], [6.501094, 4.924928, 9.972791], [5.036608, 3.302595, 8.129168], [0.545899, 5.419186, 23.591088], [0.542145, 1.737357, 25.431112], [-0.93211, 4.235422, 25.807626], [6.364778, 2.990788, 27.889112], [0.506788, 5.770587, 27.875196], [-1.078948, 4.296863, 29.872643], [6.361522, 1.709836, 30.309374], [0.613423, 4.669736, 1.071734], [7.866497, 1.813633, 1.4926], [6.481039, 0.460355, 3.563076], [0.640934, 3.29991, 3.49576], [7.99597, 2.026942, 5.542433], [0.636197, 4.526672, 5.925327], [6.514475, 0.840571, 7.754658], [7.882419, 2.965384, 23.235857], [6.41864, 1.337501, 21.386574], [0.560558, 4.185215, 21.014643], [7.898628, 2.542133, 19.181453], [-0.891742, 5.395003, 18.801615], [0.573344, 3.747152, 16.973071], [7.927836, 1.311922, 16.591554], [-0.878646, 4.951827, 14.764742], [6.474611, 2.517186, 14.384767], [7.940301, 0.869207, 12.557592], [-0.849488, 3.721073, 12.175724], [6.489777, 2.078818, 10.337494], [0.629619, 4.92384, 9.965168], [-0.84548, 3.300957, 8.11414], [0.62586, 2.64729, 0.021633]]}, "relaxed_by_dft_angstrom": {"symbols": ["Ti", "Ti", "Ti", "Ti", "Ti", "Ti", "Ti", "Ti", "Ti", "Ti", "Ti", "Ti", "Ti", "Ti", "Ti", "Ti", "Ti", "Ti", "Ti", "Ti", "Ti", "Ti", "Ti", "Ti", "Ti", "Ti", "Ti", "Ti", "Ti", "Ti", "Ti", "Ti", "Ti", "Ti", "Ti", "Ti", "Ti", "Ti", "Ti", "Ti", "Ti", "Ti", "Ti", "Ti", "Ti", "Ti", "Ti", "Ti", "Ti", "Ti", "Ti", "Ti", "Ti", "Ti", "Ti", "Ti", "Ti", "Ti", "Ti", "Ti", "Ti", "Ti", "Ti", "Ti", "Ti", "Ti", "Ti", "Ti", "Ti", "Ti", "Ti", "Ti", "Ti", "Ti", "Ti", "Ti", "Ti", "Ti", "Ti", "Ti", "Ti", "Ti", "Ti", "Ti", "Cl"], "cell": [[8.8053, 0.0, 0.0], [-1.46755, 5.287906, 0.0], [-0.073378, 0.969449, 31.313173]], "positions": [[3.473765, 5.413881, 23.614033], [3.463264, 1.73217, 25.475847], [1.970411, 4.229333, 25.82383], [0.506728, 2.991286, 27.881254], [3.502324, 5.7746, 27.776494], [2.091897, 4.46064, 29.870308], [0.578781, 1.583952, 30.272452], [3.597216, 4.571438, 1.055211], [2.281077, 1.963005, 1.460399], [0.695062, 0.496532, 3.519864], [3.635706, 3.273377, 3.440419], [2.106879, 2.056513, 5.553505], [3.570911, 4.533466, 5.888313], [0.630467, 0.850489, 7.765273], [2.024051, 2.956919, 23.258288], [0.553262, 1.333069, 21.39678], [3.495877, 4.180777, 21.028836], [2.03649, 2.539703, 19.182476], [2.047202, 5.389323, 18.80313], [3.513829, 3.74609, 16.970293], [2.055116, 1.310378, 16.594037], [2.056492, 4.954123, 14.764428], [0.60219, 2.517064, 14.382345], [2.068089, 0.872076, 12.548409], [2.080585, 3.724291, 12.175348], [0.612269, 2.086469, 10.338159], [3.555896, 4.932593, 9.96793], [2.096056, 3.304151, 8.108556], [6.400801, 5.411419, 23.597099], [6.412731, 1.730563, 25.468126], [4.926052, 4.217424, 25.782755], [3.447045, 2.962897, 27.936043], [6.3746, 5.780001, 27.804075], [4.889919, 4.286723, 30.021453], [3.539398, 1.78911, 30.406728], [6.444244, 4.474919, 0.949711], [5.093722, 1.977307, 1.334986], [3.609042, 0.484029, 3.552364], [6.536596, 3.301132, 3.420396], [5.05759, 2.046605, 5.573685], [6.520378, 4.531859, 5.880592], [3.582841, 0.85261, 7.759341], [4.953925, 2.949037, 23.235455], [3.483749, 1.335201, 21.386592], [6.43862, 4.177309, 21.02059], [4.965683, 2.541627, 19.187839], [4.977377, 5.390316, 18.804496], [6.448595, 3.747081, 16.975724], [4.992541, 1.310454, 16.595371], [4.9911, 4.953575, 14.761069], [3.535047, 2.516949, 14.380715], [5.006264, 0.873713, 12.551943], [5.017959, 3.722403, 12.168601], [3.545021, 2.086721, 10.335849], [6.499893, 4.928828, 9.969847], [5.029717, 3.314992, 8.120984], [0.547875, 5.41354, 23.591166], [0.546264, 1.718505, 25.465364], [-0.928537, 4.207516, 25.802935], [6.347936, 2.990652, 27.916021], [0.48328, 5.767497, 27.836576], [-1.102735, 4.301024, 29.89604], [6.386426, 1.692591, 30.301228], [0.59956, 4.680077, 1.083988], [7.891745, 1.80339, 1.486132], [6.481318, 0.489429, 3.579945], [0.671614, 3.272744, 3.475185], [8.01323, 2.034697, 5.532609], [0.632078, 4.545524, 5.891076], [6.509876, 0.850148, 7.742407], [7.887586, 2.959878, 23.247883], [6.427745, 1.331437, 21.388509], [0.566073, 4.17756, 21.01828], [7.903057, 2.539738, 19.181092], [-0.889748, 5.391953, 18.80803], [0.576152, 3.746966, 16.974094], [7.92715, 1.309907, 16.592012], [-0.876774, 4.953651, 14.762403], [6.469812, 2.51794, 14.386146], [7.93644, 0.874706, 12.553309], [-0.858148, 3.724326, 12.173964], [6.487765, 2.083253, 10.327604], [0.625079, 4.930961, 9.959659], [-0.845709, 3.30711, 8.098151], [0.62586, 2.64729, 0.021633]]}}, {"cell": "(10-11) twin boundary with one Cl", "site": "interstitial, with like sites only 2.94 Å apart, 6 neighbours at 2.28–2.31 Å and the next at 3.49", "energy_from_the_grain_eV": -0.199, "k_mesh": [4, 6, 1], "energy_eV": -211450.63532386263, "stress_GPa": [[0.6801, -0.0873, 0.1169], [-0.0873, -1.902, 0.1577], [0.1169, 0.1577, -1.748]], "total_site_moment_bohr_magnetons": 0.0, "start_made_by": "relaxation in the learned potential PET-MAD", "start_angstrom": {"symbols": ["Ti", "Ti", "Ti", "Ti", "Ti", "Ti", "Ti", "Ti", "Ti", "Ti", "Ti", "Ti", "Ti", "Ti", "Ti", "Ti", "Ti", "Ti", "Ti", "Ti", "Ti", "Ti", "Ti", "Ti", "Ti", "Ti", "Ti", "Ti", "Ti", "Ti", "Ti", "Ti", "Ti", "Ti", "Ti", "Ti", "Ti", "Ti", "Ti", "Ti", "Ti", "Ti", "Ti", "Ti", "Ti", "Ti", "Ti", "Ti", "Ti", "Ti", "Ti", "Ti", "Ti", "Ti", "Ti", "Ti", "Ti", "Ti", "Ti", "Ti", "Ti", "Ti", "Ti", "Ti", "Ti", "Ti", "Ti", "Ti", "Ti", "Ti", "Ti", "Ti", "Ti", "Ti", "Ti", "Ti", "Ti", "Ti", "Ti", "Ti", "Ti", "Ti", "Ti", "Ti", "Cl"], "cell": [[8.8053, 0.0, 0.0], [-1.46755, 5.287906, 0.0], [-0.073378, 0.969449, 31.313173]], "positions": [[3.502708, 5.419912, 23.636514], [3.505187, 1.709896, 25.517607], [2.037931, 4.216789, 25.833039], [0.57136, 2.950822, 27.911937], [3.512574, 5.745417, 27.889154], [2.051089, 4.259476, 30.005044], [0.5918, 1.72503, 30.288237], [3.606815, 4.5036, 0.932111], [2.118933, 2.002133, 1.193597], [0.679274, 0.438203, 3.340783], [3.612335, 3.320602, 3.401841], [2.150047, 1.999852, 5.479617], [3.5171, 4.43608, 5.92437], [0.650078, 0.860352, 7.72941], [2.035862, 2.956025, 23.288089], [0.565708, 1.345589, 21.431837], [3.500556, 4.188092, 21.067852], [2.032934, 2.554168, 19.230927], [2.029999, 5.405748, 18.850263], [3.498655, 3.763998, 17.022506], [2.026292, 1.328779, 16.645097], [2.028138, 4.976491, 14.825947], [0.558616, 2.53553, 14.445918], [2.017502, 0.899648, 12.622621], [2.024647, 3.747077, 12.256478], [0.554191, 2.129471, 10.357073], [3.494363, 4.984858, 9.997377], [2.009447, 3.330802, 8.109308], [6.437262, 5.419708, 23.631214], [6.444347, 1.710066, 25.513016], [4.976385, 4.216764, 25.835028], [3.506778, 2.947917, 27.931059], [6.44616, 5.745336, 27.905789], [4.970578, 4.252832, 30.019562], [3.522996, 1.726428, 30.324913], [6.532102, 4.511013, 0.875805], [5.076554, 1.992369, 1.233567], [3.539351, 0.478785, 3.246341], [6.530621, 3.285453, 3.274068], [4.970065, 1.775114, 5.272639], [6.445771, 4.69504, 5.686567], [3.482936, 0.818998, 7.767593], [4.96854, 2.954993, 23.291818], [3.502639, 1.344489, 21.431031], [6.434132, 4.18801, 21.06589], [4.967543, 2.554469, 19.227803], [4.964399, 5.404196, 18.851599], [6.4308, 3.763292, 17.016566], [4.965562, 1.328349, 16.643323], [4.960489, 4.972867, 14.806227], [3.499092, 2.540724, 14.436128], [4.953419, 0.893721, 12.593887], [4.965911, 3.746393, 12.208677], [3.465085, 2.134338, 10.378261], [6.438868, 4.916539, 10.023125], [4.874278, 3.305334, 8.254286], [0.569439, 5.419628, 23.634305], [0.566743, 1.711393, 25.505977], [-0.899468, 4.221497, 25.834662], [6.438431, 2.947346, 27.920798], [0.578605, 5.748239, 27.891662], [-0.883628, 4.247995, 30.003332], [6.440476, 1.725445, 30.308033], [0.637347, 4.512564, 0.899887], [8.006239, 1.987418, 1.20909], [6.587596, 0.495887, 3.311179], [0.709093, 3.253922, 3.305078], [8.142277, 2.010227, 5.310174], [0.700784, 4.573514, 5.729941], [6.526079, 0.640628, 7.773677], [7.904291, 2.955876, 23.290982], [6.436277, 1.345768, 21.431295], [0.563002, 4.18885, 21.065079], [7.900223, 2.553939, 19.227099], [-0.907534, 5.405984, 18.850557], [0.56118, 3.76292, 17.027742], [7.894793, 1.327245, 16.64034], [-0.907735, 4.9681, 14.815424], [6.425393, 2.535684, 14.423139], [7.907669, 0.891184, 12.600557], [-0.899567, 3.734852, 12.219854], [6.452155, 2.078893, 10.398095], [0.612709, 4.983504, 10.066659], [-0.776439, 3.472519, 8.240479], [6.484614, 2.659939, 6.738333]]}, "relaxed_by_dft_angstrom": {"symbols": ["Ti", "Ti", "Ti", "Ti", "Ti", "Ti", "Ti", "Ti", "Ti", "Ti", "Ti", "Ti", "Ti", "Ti", "Ti", "Ti", "Ti", "Ti", "Ti", "Ti", "Ti", "Ti", "Ti", "Ti", "Ti", "Ti", "Ti", "Ti", "Ti", "Ti", "Ti", "Ti", "Ti", "Ti", "Ti", "Ti", "Ti", "Ti", "Ti", "Ti", "Ti", "Ti", "Ti", "Ti", "Ti", "Ti", "Ti", "Ti", "Ti", "Ti", "Ti", "Ti", "Ti", "Ti", "Ti", "Ti", "Ti", "Ti", "Ti", "Ti", "Ti", "Ti", "Ti", "Ti", "Ti", "Ti", "Ti", "Ti", "Ti", "Ti", "Ti", "Ti", "Ti", "Ti", "Ti", "Ti", "Ti", "Ti", "Ti", "Ti", "Ti", "Ti", "Ti", "Ti", "Cl"], "cell": [[8.8053, 0.0, 0.0], [-1.46755, 5.287906, 0.0], [-0.073378, 0.969449, 31.313173]], "positions": [[3.508459, 5.412359, 23.641111], [3.507869, 1.705335, 25.5229], [2.043271, 4.210126, 25.843804], [0.577391, 2.944933, 27.923801], [3.518686, 5.733715, 27.899704], [2.051935, 4.253099, 30.011879], [0.594152, 1.718859, 30.301405], [3.598332, 4.497815, 0.938994], [2.12884, 1.983388, 1.185637], [0.684391, 0.456542, 3.290401], [3.613158, 3.308816, 3.384389], [2.159429, 1.993952, 5.456495], [3.484834, 4.454113, 5.907732], [0.65267, 0.88306, 7.69253], [2.038037, 2.948109, 23.296584], [0.56907, 1.339666, 21.434564], [3.499752, 4.180194, 21.072003], [2.034063, 2.550604, 19.226835], [2.032079, 5.40103, 18.852369], [3.496423, 3.762306, 17.016536], [2.025707, 1.328258, 16.641223], [2.029727, 4.984244, 14.811526], [0.559742, 2.546041, 14.445974], [2.022394, 0.922689, 12.606936], [2.014511, 3.760315, 12.23077], [0.541907, 2.140764, 10.348752], [3.481767, 4.990606, 9.998056], [1.999387, 3.340135, 8.149174], [6.441139, 5.412676, 23.637327], [6.445447, 1.705322, 25.521429], [4.980336, 4.210459, 25.839036], [3.519069, 2.938223, 27.936819], [6.44615, 5.737281, 27.912597], [4.978668, 4.242474, 30.036629], [3.525373, 1.718387, 30.330533], [6.529666, 4.513011, 0.916909], [5.089744, 1.980991, 1.235914], [3.539495, 0.490981, 3.226589], [6.551487, 3.243357, 3.290544], [4.975544, 1.779826, 5.271472], [6.430325, 4.709802, 5.69572], [3.491845, 0.810177, 7.761813], [4.971011, 2.946943, 23.29494], [3.503509, 1.337709, 21.432382], [6.436099, 4.180999, 21.070621], [4.969235, 2.551821, 19.228669], [4.964129, 5.398734, 18.850363], [6.433718, 3.763899, 17.011071], [4.964682, 1.327487, 16.646802], [4.964175, 4.983232, 14.80622], [3.503909, 2.546746, 14.430373], [4.952012, 0.899934, 12.585139], [4.967396, 3.750757, 12.223982], [3.462976, 2.159624, 10.375642], [6.408256, 4.906782, 10.042615], [4.852338, 3.303997, 8.242947], [0.57431, 5.411757, 23.638595], [0.570772, 1.705839, 25.515646], [-0.891334, 4.213275, 25.841825], [6.445695, 2.944086, 27.929513], [0.575625, 5.740165, 27.903704], [-0.885763, 4.239594, 30.019369], [6.44609, 1.714006, 30.31002], [0.652535, 4.498856, 0.91752], [7.99768, 1.995374, 1.210074], [6.585155, 0.479856, 3.268356], [0.730991, 3.24735, 3.322655], [8.147096, 2.003189, 5.299262], [0.653186, 4.577408, 5.735157], [6.54311, 0.650977, 7.786068], [7.905122, 2.948998, 23.296783], [6.439419, 1.338796, 21.43155], [0.564189, 4.180626, 21.067914], [7.900384, 2.549681, 19.226168], [-0.907626, 5.400285, 18.85411], [0.562446, 3.76588, 17.023611], [7.90048, 1.327591, 16.639993], [-0.910745, 4.977179, 14.80387], [6.42579, 2.536244, 14.419177], [7.906165, 0.916037, 12.590724], [-0.893074, 3.758831, 12.210932], [6.44024, 2.117698, 10.390745], [0.61761, 4.995011, 10.054825], [-0.807421, 3.499237, 8.225044], [6.474003, 2.682408, 6.733373]]}}, {"cell": "(10-11) twin boundary with one Cl", "site": "interstitial, with like sites only 2.94 Å apart, 6 neighbours at 2.26–2.35 Å and the next at 3.43", "energy_from_the_grain_eV": -0.103, "k_mesh": [4, 6, 1], "energy_eV": -211450.5600573552, "stress_GPa": [[0.3667, -0.051, -0.0442], [-0.051, -2.0725, 0.0937], [-0.0442, 0.0937, -1.4806]], "total_site_moment_bohr_magnetons": 0.0, "start_made_by": "relaxation in the learned potential PET-MAD", "start_angstrom": {"symbols": ["Ti", "Ti", "Ti", "Ti", "Ti", "Ti", "Ti", "Ti", "Ti", "Ti", "Ti", "Ti", "Ti", "Ti", "Ti", "Ti", "Ti", "Ti", "Ti", "Ti", "Ti", "Ti", "Ti", "Ti", "Ti", "Ti", "Ti", "Ti", "Ti", "Ti", "Ti", "Ti", "Ti", "Ti", "Ti", "Ti", "Ti", "Ti", "Ti", "Ti", "Ti", "Ti", "Ti", "Ti", "Ti", "Ti", "Ti", "Ti", "Ti", "Ti", "Ti", "Ti", "Ti", "Ti", "Ti", "Ti", "Ti", "Ti", "Ti", "Ti", "Ti", "Ti", "Ti", "Ti", "Ti", "Ti", "Ti", "Ti", "Ti", "Ti", "Ti", "Ti", "Ti", "Ti", "Ti", "Ti", "Ti", "Ti", "Ti", "Ti", "Ti", "Ti", "Ti", "Ti", "Cl"], "cell": [[8.8053, 0.0, 0.0], [-1.46755, 5.287906, 0.0], [-0.073378, 0.969449, 31.313173]], "positions": [[3.502328, 5.412757, 23.625367], [3.508289, 1.702361, 25.509666], [2.038657, 4.20865, 25.829164], [0.565119, 2.944071, 27.926115], [3.506248, 5.738649, 27.899611], [2.026229, 4.249428, 30.014705], [0.586701, 1.716992, 30.304926], [3.589682, 4.511032, 0.892304], [2.111284, 1.985097, 1.213602], [0.644554, 0.528225, 3.293649], [3.55812, 3.249946, 3.310482], [2.107537, 1.9472, 5.42152], [3.301788, 4.442446, 5.756314], [0.603175, 0.853369, 7.813881], [2.036679, 2.948374, 23.283124], [0.569631, 1.338712, 21.421391], [3.507713, 4.181908, 21.057163], [2.039319, 2.549004, 19.219138], [2.041355, 5.399086, 18.841296], [3.509493, 3.759069, 17.009292], [2.044958, 1.321501, 16.634704], [2.042722, 4.968291, 14.798728], [0.583539, 2.530424, 14.422036], [2.051361, 0.889107, 12.573454], [2.050763, 3.732176, 12.217712], [0.59433, 2.093161, 10.364291], [3.517724, 4.950961, 10.002215], [2.072013, 3.304662, 8.027468], [6.439022, 5.413227, 23.625246], [6.438607, 1.703347, 25.50267], [4.969734, 4.212739, 25.831436], [3.497537, 2.940094, 27.923221], [6.445368, 5.738775, 27.896569], [4.977312, 4.239733, 29.997629], [3.492897, 1.718103, 30.315781], [6.520301, 4.519774, 0.898972], [5.073526, 1.975729, 1.201246], [3.584664, 0.488418, 3.267722], [6.560723, 3.270192, 3.28652], [4.876111, 2.223056, 5.529263], [6.658394, 4.374229, 5.78381], [3.528738, 0.845283, 7.790156], [4.972369, 2.948544, 23.285326], [3.505452, 1.339674, 21.422343], [6.440773, 4.181578, 21.056353], [4.974383, 2.549198, 19.215729], [4.977229, 5.399714, 18.839085], [6.444603, 3.759412, 17.006618], [4.979744, 1.323256, 16.629881], [4.976804, 4.971525, 14.799326], [3.5132, 2.530284, 14.425252], [4.977571, 0.892932, 12.588629], [4.97411, 3.741907, 12.212461], [3.505665, 2.105432, 10.336041], [6.443986, 4.973412, 10.022038], [4.980879, 3.32341, 8.14391], [0.568267, 5.413598, 23.630008], [0.566674, 1.703707, 25.509901], [-0.902209, 4.211019, 25.825652], [6.440076, 2.943417, 27.911392], [0.571408, 5.738398, 27.883404], [-0.885528, 4.249853, 30.01363], [6.446016, 1.711834, 30.280233], [0.634282, 4.509533, 0.96918], [7.966911, 1.987367, 1.210246], [6.518651, 0.40771, 3.231205], [0.649345, 3.337789, 3.451705], [8.185597, 2.119707, 5.557694], [0.600998, 4.539335, 5.953174], [6.463828, 0.928089, 7.879492], [7.908752, 2.948788, 23.281541], [6.439624, 1.340002, 21.421481], [0.571893, 4.181846, 21.059073], [7.909976, 2.548961, 19.215563], [-0.893402, 5.399245, 18.839342], [0.574891, 3.758108, 17.00814], [7.914254, 1.323575, 16.62646], [-0.884139, 4.96953, 14.798537], [6.447842, 2.53889, 14.414653], [7.918642, 0.895611, 12.60305], [-0.875225, 3.747657, 12.208157], [6.449438, 2.125227, 10.387702], [0.604055, 4.920106, 9.980297], [-0.900992, 3.318555, 8.128129], [6.482951, 0.613798, 5.550739]]}, "relaxed_by_dft_angstrom": {"symbols": ["Ti", "Ti", "Ti", "Ti", "Ti", "Ti", "Ti", "Ti", "Ti", "Ti", "Ti", "Ti", "Ti", "Ti", "Ti", "Ti", "Ti", "Ti", "Ti", "Ti", "Ti", "Ti", "Ti", "Ti", "Ti", "Ti", "Ti", "Ti", "Ti", "Ti", "Ti", "Ti", "Ti", "Ti", "Ti", "Ti", "Ti", "Ti", "Ti", "Ti", "Ti", "Ti", "Ti", "Ti", "Ti", "Ti", "Ti", "Ti", "Ti", "Ti", "Ti", "Ti", "Ti", "Ti", "Ti", "Ti", "Ti", "Ti", "Ti", "Ti", "Ti", "Ti", "Ti", "Ti", "Ti", "Ti", "Ti", "Ti", "Ti", "Ti", "Ti", "Ti", "Ti", "Ti", "Ti", "Ti", "Ti", "Ti", "Ti", "Ti", "Ti", "Ti", "Ti", "Ti", "Cl"], "cell": [[8.8053, 0.0, 0.0], [-1.46755, 5.287906, 0.0], [-0.073378, 0.969449, 31.313173]], "positions": [[3.5065, 5.404094, 23.629469], [3.511005, 1.695964, 25.517039], [2.042989, 4.200199, 25.835733], [0.571262, 2.931012, 27.931031], [3.508473, 5.728114, 27.917673], [2.029576, 4.239167, 30.021841], [0.579839, 1.702145, 30.313851], [3.5657, 4.514439, 0.905598], [2.115971, 1.9609, 1.190563], [0.659164, 0.508263, 3.269477], [3.504638, 3.257723, 3.33027], [2.094207, 1.988443, 5.480384], [3.319586, 4.443128, 5.789838], [0.618416, 0.866799, 7.802822], [2.040099, 2.93888, 23.289107], [0.572824, 1.332862, 21.421316], [3.509565, 4.174436, 21.059871], [2.0412, 2.546789, 19.214764], [2.042753, 5.396029, 18.841303], [3.511942, 3.762658, 17.00485], [2.04516, 1.324677, 16.627132], [2.045898, 4.97896, 14.791356], [0.579807, 2.538071, 14.414649], [2.054156, 0.914776, 12.574166], [2.053059, 3.75726, 12.20446], [0.598403, 2.104193, 10.356077], [3.532311, 4.986402, 9.989353], [2.036762, 3.319872, 8.064645], [6.44366, 5.404647, 23.628781], [6.441973, 1.695217, 25.513233], [4.974655, 4.202364, 25.835845], [3.506144, 2.931236, 27.930466], [6.438648, 5.726016, 27.917927], [4.97188, 4.222487, 30.02978], [3.486935, 1.705359, 30.317853], [6.52784, 4.488783, 0.912458], [5.049314, 1.985855, 1.241884], [3.541034, 0.491521, 3.263836], [6.583774, 3.263553, 3.323558], [4.88071, 2.232014, 5.483797], [6.638244, 4.359393, 5.819702], [3.517923, 0.883995, 7.783586], [4.975166, 2.940219, 23.290025], [3.508623, 1.332938, 21.422485], [6.443948, 4.174198, 21.060103], [4.977552, 2.547612, 19.214121], [4.979594, 5.396515, 18.839768], [6.445764, 3.761296, 16.999476], [4.979193, 1.323996, 16.629465], [4.977598, 4.984569, 14.790172], [3.518901, 2.540874, 14.420824], [4.977913, 0.91054, 12.571395], [4.976046, 3.760267, 12.209389], [3.509258, 2.125662, 10.335344], [6.437958, 4.999133, 9.998318], [4.962063, 3.331635, 8.110953], [0.572746, 5.404618, 23.634797], [0.568482, 1.696927, 25.516591], [-0.899368, 4.202658, 25.835291], [6.442047, 2.93281, 27.923844], [0.570965, 5.72703, 27.893564], [-0.885883, 4.233528, 30.023606], [6.443813, 1.697695, 30.301443], [0.632492, 4.485589, 0.960068], [7.961792, 1.957163, 1.199762], [6.517578, 0.356354, 3.205003], [0.654641, 3.293774, 3.413582], [8.182865, 2.127372, 5.562591], [0.611948, 4.544415, 5.871894], [6.467264, 0.974944, 7.852709], [7.91098, 2.940221, 23.289151], [6.443433, 1.333255, 21.422378], [0.573983, 4.174649, 21.062238], [7.912814, 2.546943, 19.212536], [-0.892215, 5.395147, 18.839096], [0.576815, 3.762722, 17.001374], [7.916574, 1.324111, 16.624119], [-0.886099, 4.978082, 14.788475], [6.446816, 2.546349, 14.406209], [7.914703, 0.914528, 12.581051], [-0.874157, 3.766485, 12.194206], [6.444257, 2.148077, 10.376936], [0.606823, 4.948607, 9.99851], [-0.84931, 3.308144, 8.147951], [6.483511, 0.630545, 5.524171]]}}, {"cell": "(10-11) twin boundary with one Cl", "site": "in place of one Ti, 1.3 Å from site 2, with like sites only 2.94 Å apart, 5 neighbours at 2.31–2.39 Å and the next at 3.29", "energy_from_the_grain_eV": 0.324, "k_mesh": [4, 6, 1], "energy_eV": -208945.79615541696, "stress_GPa": [[1.5359, 0.1479, -0.1403], [0.1479, -0.1375, 0.3296], [-0.1403, 0.3296, -0.7246]], "total_site_moment_bohr_magnetons": 0.0, "start_made_by": "relaxation in the learned potential PET-MAD", "start_angstrom": {"symbols": ["Ti", "Ti", "Ti", "Ti", "Ti", "Ti", "Ti", "Ti", "Ti", "Ti", "Ti", "Ti", "Ti", "Ti", "Ti", "Ti", "Ti", "Ti", "Ti", "Ti", "Ti", "Ti", "Ti", "Ti", "Ti", "Ti", "Ti", "Ti", "Ti", "Ti", "Ti", "Ti", "Ti", "Ti", "Ti", "Ti", "Ti", "Ti", "Ti", "Ti", "Ti", "Ti", "Ti", "Ti", "Ti", "Ti", "Ti", "Ti", "Ti", "Ti", "Ti", "Ti", "Ti", "Ti", "Ti", "Ti", "Ti", "Ti", "Ti", "Ti", "Cl", "Ti", "Ti", "Ti", "Ti", "Ti", "Ti", "Ti", "Ti", "Ti", "Ti", "Ti", "Ti", "Ti", "Ti", "Ti", "Ti", "Ti", "Ti", "Ti", "Ti", "Ti", "Ti", "Ti"], "cell": [[8.8053, 0.0, 0.0], [-1.46755, 5.287906, 0.0], [-0.073378, 0.969449, 31.313173]], "positions": [[3.483937, 5.374582, 23.576986], [3.538995, 1.647156, 25.427858], [2.152437, 4.205359, 25.732695], [0.651407, 4.872934, 27.993106], [3.394328, 5.824258, 27.928842], [2.202202, 4.201861, 30.220338], [0.545981, 1.903843, 30.275453], [3.509359, 4.521872, 1.096549], [2.117459, 1.859322, 1.356314], [0.619817, 0.482308, 3.487275], [3.594755, 3.258093, 3.411675], [2.114201, 2.028529, 5.49135], [3.586719, 4.520372, 5.840574], [0.639608, 0.825715, 7.703227], [2.029165, 2.87461, 23.251595], [0.581264, 1.300942, 21.366958], [3.544857, 4.144434, 21.040751], [2.062359, 2.516814, 19.199958], [2.064772, 5.36197, 18.82856], [3.538292, 3.724524, 16.975066], [2.083045, 1.283212, 16.600961], [2.077007, 4.929385, 14.74808], [0.618691, 2.48871, 14.377053], [2.085548, 0.849027, 12.525879], [2.093048, 3.695071, 12.153494], [0.626169, 2.063565, 10.289482], [3.565881, 4.901112, 9.938767], [2.099879, 3.288799, 8.058094], [6.529216, 5.405628, 23.600302], [6.482426, 1.510093, 25.491687], [4.917816, 3.985969, 26.131398], [2.954258, 2.876536, 27.947702], [6.345437, 5.581132, 27.935896], [4.910121, 3.998366, 29.754513], [3.549617, 1.633506, 30.434682], [6.619386, 4.51031, 1.066193], [5.059956, 2.041203, 1.163808], [3.630505, 0.485133, 3.453575], [6.493811, 3.254271, 3.409196], [5.058575, 2.00815, 5.531343], [6.489909, 4.528694, 5.826192], [3.569041, 0.823399, 7.719396], [5.025229, 2.950887, 23.380217], [3.55355, 1.317135, 21.432024], [6.449353, 4.139957, 21.054381], [5.00122, 2.512372, 19.177962], [5.011538, 5.362504, 18.829889], [6.469093, 3.722655, 16.966561], [5.012357, 1.280844, 16.592827], [5.014523, 4.928859, 14.746878], [3.552342, 2.489772, 14.377085], [5.020624, 0.848828, 12.529457], [5.027777, 3.696437, 12.15264], [3.561584, 2.06099, 10.299442], [6.508579, 4.901218, 9.939092], [5.038878, 3.287, 8.073145], [0.535254, 5.35561, 23.670356], [0.570924, 1.855535, 25.6433], [-1.073544, 4.150258, 25.751524], [6.65835, 2.863413, 27.962906], [-0.50581, 6.930905, 27.949304], [-1.117963, 4.201792, 30.180074], [6.481663, 1.496006, 30.440858], [0.615856, 4.395015, 0.867777], [7.986455, 1.938735, 1.293573], [6.49844, 0.474381, 3.384978], [0.646235, 3.310356, 3.358704], [7.967591, 2.02867, 5.493028], [0.647972, 4.52626, 5.817532], [6.513567, 0.821762, 7.735803], [7.936079, 2.903002, 23.279853], [6.444078, 1.30707, 21.434714], [0.599755, 4.15525, 21.056762], [7.934652, 2.519067, 19.193677], [-0.866965, 5.358892, 18.802571], [0.607622, 3.720465, 16.970464], [7.942343, 1.282225, 16.597452], [-0.855681, 4.929915, 14.753782], [6.489846, 2.489267, 14.372682], [7.960309, 0.848516, 12.528185], [-0.838302, 3.694576, 12.157931], [6.500597, 2.062255, 10.305936], [0.630363, 4.902402, 9.934239], [-0.833117, 3.292087, 8.055594]]}, "relaxed_by_dft_angstrom": {"symbols": ["Ti", "Ti", "Ti", "Ti", "Ti", "Ti", "Ti", "Ti", "Ti", "Ti", "Ti", "Ti", "Ti", "Ti", "Ti", "Ti", "Ti", "Ti", "Ti", "Ti", "Ti", "Ti", "Ti", "Ti", "Ti", "Ti", "Ti", "Ti", "Ti", "Ti", "Ti", "Ti", "Ti", "Ti", "Ti", "Ti", "Ti", "Ti", "Ti", "Ti", "Ti", "Ti", "Ti", "Ti", "Ti", "Ti", "Ti", "Ti", "Ti", "Ti", "Ti", "Ti", "Ti", "Ti", "Ti", "Ti", "Ti", "Ti", "Ti", "Ti", "Cl", "Ti", "Ti", "Ti", "Ti", "Ti", "Ti", "Ti", "Ti", "Ti", "Ti", "Ti", "Ti", "Ti", "Ti", "Ti", "Ti", "Ti", "Ti", "Ti", "Ti", "Ti", "Ti", "Ti"], "cell": [[8.8053, 0.0, 0.0], [-1.46755, 5.287906, 0.0], [-0.073378, 0.969449, 31.313173]], "positions": [[3.47006, 5.37641, 23.568616], [3.565274, 1.649053, 25.485396], [2.154832, 4.187479, 25.700439], [0.672855, 4.953176, 27.961155], [3.390881, 5.806975, 27.946992], [2.142834, 4.219821, 30.244495], [0.554317, 1.893567, 30.23053], [3.543449, 4.518161, 1.087326], [2.116881, 1.907017, 1.362092], [0.632407, 0.480869, 3.461781], [3.601105, 3.248002, 3.410926], [2.120403, 2.006331, 5.486725], [3.582096, 4.515908, 5.82869], [0.63994, 0.821507, 7.706494], [2.040981, 2.846479, 23.225357], [0.569909, 1.282543, 21.355607], [3.550575, 4.120138, 21.033032], [2.057079, 2.499459, 19.210873], [2.060362, 5.337762, 18.825944], [3.549613, 3.719016, 16.980724], [2.089559, 1.276741, 16.605754], [2.073584, 4.92257, 14.746621], [0.616023, 2.481317, 14.370117], [2.087381, 0.846223, 12.521238], [2.094233, 3.692991, 12.152166], [0.624415, 2.061242, 10.29206], [3.565452, 4.898607, 9.937951], [2.102264, 3.28325, 8.053474], [6.53881, 5.386493, 23.601732], [6.466344, 1.539465, 25.485947], [4.913179, 4.039645, 26.070955], [2.960079, 2.876739, 27.959271], [6.323192, 5.595003, 27.955972], [4.899304, 4.078721, 29.858444], [3.577174, 1.659418, 30.406351], [6.594329, 4.506966, 1.03931], [5.059369, 2.024477, 1.197564], [3.626048, 0.475091, 3.420603], [6.511476, 3.263554, 3.400963], [5.055524, 2.006017, 5.522513], [6.498313, 4.522796, 5.821283], [3.572517, 0.815781, 7.717687], [5.007932, 2.958942, 23.379422], [3.576095, 1.303732, 21.416705], [6.452878, 4.1022, 21.048696], [4.999652, 2.497332, 19.161784], [5.021215, 5.354577, 18.842455], [6.465257, 3.712835, 16.970014], [5.01468, 1.267876, 16.583663], [5.018326, 4.922579, 14.738187], [3.548666, 2.483905, 14.380737], [5.020244, 0.847541, 12.529993], [5.02412, 3.691701, 12.149135], [3.558916, 2.058286, 10.294435], [6.505312, 4.899274, 9.935286], [5.036839, 3.282787, 8.06686], [0.542844, 5.339369, 23.677988], [0.567936, 1.874115, 25.683333], [-1.080547, 4.168752, 25.758495], [6.554652, 2.868768, 27.970224], [-0.525104, 6.960935, 27.956227], [-1.079481, 4.22326, 30.184439], [6.468168, 1.555226, 30.421744], [0.611608, 4.455742, 0.955159], [8.007885, 1.955733, 1.298886], [6.500814, 0.47771, 3.383432], [0.646399, 3.293395, 3.381026], [7.972213, 2.018882, 5.493451], [0.647228, 4.51058, 5.82119], [6.510307, 0.816088, 7.727666], [7.956624, 2.898047, 23.271922], [6.44832, 1.282831, 21.455198], [0.605583, 4.146246, 21.071634], [7.953768, 2.51248, 19.194318], [-0.86201, 5.341197, 18.796281], [0.610048, 3.709999, 16.95717], [7.938279, 1.27125, 16.600333], [-0.852174, 4.926302, 14.756642], [6.493503, 2.485789, 14.37431], [7.95565, 0.844744, 12.523376], [-0.842603, 3.692553, 12.157684], [6.498207, 2.060553, 10.299923], [0.629523, 4.898583, 9.93274], [-0.837723, 3.288433, 8.054645]]}}, {"cell": "clean Σ7(0001) twist boundary", "k_mesh": [5, 5, 1], "energy_eV": -210364.32520815844, "stress_GPa": [[0.4088, 0.0046, 0.0438], [0.0046, 0.4026, -0.0083], [0.0438, -0.0083, -0.0734]], "total_site_moment_bohr_magnetons": 0.0, "start_made_by": "relaxation in the learned potential PET-MAD", "start_angstrom": {"symbols": ["Ti", "Ti", "Ti", "Ti", "Ti", "Ti", "Ti", "Ti", "Ti", "Ti", "Ti", "Ti", "Ti", "Ti", "Ti", "Ti", "Ti", "Ti", "Ti", "Ti", "Ti", "Ti", "Ti", "Ti", "Ti", "Ti", "Ti", "Ti", "Ti", "Ti", "Ti", "Ti", "Ti", "Ti", "Ti", "Ti", "Ti", "Ti", "Ti", "Ti", "Ti", "Ti", "Ti", "Ti", "Ti", "Ti", "Ti", "Ti", "Ti", "Ti", "Ti", "Ti", "Ti", "Ti", "Ti", "Ti", "Ti", "Ti", "Ti", "Ti", "Ti", "Ti", "Ti", "Ti", "Ti", "Ti", "Ti", "Ti", "Ti", "Ti", "Ti", "Ti", "Ti", "Ti", "Ti", "Ti", "Ti", "Ti", "Ti", "Ti", "Ti", "Ti", "Ti", "Ti"], "cell": [[7.33775, 2.541871, 0.0], [1.46755, 7.625613, 0.0], [-0.807153, 4.109358, 27.962689]], "positions": [[0.026623, 4.550749, 22.176398], [5.825414, 6.242931, 24.492771], [1.443164, 7.153359, 22.154396], [-0.039264, 6.23098, 24.472934], [2.839313, 9.519885, 22.172895], [1.373653, 8.772107, 24.494245], [2.772875, 4.527202, 22.146873], [2.87773, 11.276286, 24.491378], [4.385766, 6.988224, 22.151148], [2.867953, 6.221687, 24.470263], [5.801226, 9.612466, 22.259482], [4.328165, 8.735731, 24.47146], [7.204472, 12.22364, 22.175711], [5.783534, 11.327519, 24.471704], [-0.05712, 4.52746, 26.816563], [8.087363, 9.731562, 1.180415], [1.414667, 7.071048, 26.822029], [0.752149, 2.10999, 1.174958], [2.874695, 9.606024, 26.821847], [2.220345, 4.650887, 1.187647], [4.339095, 12.153985, 26.8162], [3.68633, 7.198532, 1.180938], [4.343913, 7.060491, 26.81604], [3.691148, 2.105037, 1.180778], [5.809898, 9.608135, 26.809331], [5.155548, 4.652999, 1.175131], [7.278094, 12.149033, 26.82202], [6.615577, 7.187975, 1.174949], [2.20483, 8.016091, 3.504207], [8.003621, 9.708273, 5.82058], [2.246709, 2.931503, 3.525274], [0.825771, 2.035382, 5.821267], [3.702078, 5.523291, 3.525518], [2.229017, 4.646557, 5.737496], [5.16229, 8.037336, 3.526715], [3.644477, 7.270799, 5.84583], [5.152513, 2.982736, 3.5056], [5.257368, 9.73182, 5.850105], [6.65659, 5.486916, 3.502733], [5.19093, 4.739137, 5.824083], [8.069507, 8.028043, 3.524044], [6.587079, 7.105664, 5.842582], [1.187914, 5.883676, 19.805427], [6.852117, 8.249996, 17.506863], [4.00826, 4.930708, 19.802612], [2.271343, 4.645324, 17.484077], [0.864103, 8.848567, 19.831449], [6.462654, 11.196822, 17.506618], [3.422934, 7.851151, 19.801925], [1.804136, 7.528878, 17.486944], [6.150036, 6.64869, 19.827175], [4.536603, 6.490963, 17.485551], [3.073543, 10.793614, 19.823926], [-0.062819, 2.831692, 17.508059], [5.809677, 9.610839, 19.71884], [4.107738, 9.386911, 17.505388], [1.18703, 5.976793, 15.156475], [6.843214, 8.282229, 12.840503], [3.912207, 4.888755, 15.156302], [2.230226, 4.648986, 12.827987], [8.110665, 11.428146, 15.162122], [6.428339, 11.178031, 12.840684], [3.492051, 7.798444, 15.161759], [1.814521, 7.558761, 12.834696], [6.215722, 6.700261, 15.162282], [4.538192, 6.460579, 12.835219], [1.601905, 3.080992, 15.156294], [-0.080422, 2.830876, 12.834856], [5.800017, 9.610037, 15.168991], [4.118037, 9.370268, 12.840676], [1.178126, 6.009026, 10.490115], [6.842329, 8.375347, 8.191551], [3.922505, 4.872112, 10.49159], [2.220566, 4.648183, 8.278138], [8.093062, 11.42733, 10.488919], [4.9567, 3.465408, 8.173052], [3.493641, 7.768059, 10.511427], [1.880207, 7.610332, 8.169803], [6.226108, 6.730145, 10.510034], [4.607309, 6.407872, 8.195053], [1.567589, 3.0622, 10.49036], [7.16614, 5.410455, 8.165529], [5.7589, 9.613698, 10.512901], [4.021983, 9.328314, 8.194366]]}, "relaxed_by_dft_angstrom": {"symbols": ["Ti", "Ti", "Ti", "Ti", "Ti", "Ti", "Ti", "Ti", "Ti", "Ti", "Ti", "Ti", "Ti", "Ti", "Ti", "Ti", "Ti", "Ti", "Ti", "Ti", "Ti", "Ti", "Ti", "Ti", "Ti", "Ti", "Ti", "Ti", "Ti", "Ti", "Ti", "Ti", "Ti", "Ti", "Ti", "Ti", "Ti", "Ti", "Ti", "Ti", "Ti", "Ti", "Ti", "Ti", "Ti", "Ti", "Ti", "Ti", "Ti", "Ti", "Ti", "Ti", "Ti", "Ti", "Ti", "Ti", "Ti", "Ti", "Ti", "Ti", "Ti", "Ti", "Ti", "Ti", "Ti", "Ti", "Ti", "Ti", "Ti", "Ti", "Ti", "Ti", "Ti", "Ti", "Ti", "Ti", "Ti", "Ti", "Ti", "Ti", "Ti", "Ti", "Ti", "Ti"], "cell": [[7.33775, 2.541871, 0.0], [1.46755, 7.625613, 0.0], [-0.807153, 4.109358, 27.962689]], "positions": [[0.007538, 4.531087, 22.194856], [5.830472, 6.239214, 24.503041], [1.451933, 7.139139, 22.212168], [-0.025719, 6.205534, 24.46635], [2.840224, 9.545436, 22.193443], [1.378052, 8.770845, 24.504069], [2.784829, 4.533236, 22.210653], [2.882158, 11.272352, 24.502992], [4.376082, 6.989799, 22.211891], [2.869798, 6.218972, 24.490351], [5.806058, 9.609981, 22.290383], [4.308313, 8.737464, 24.465899], [7.233891, 12.211301, 22.194242], [5.804477, 11.345759, 24.466899], [-0.050602, 4.526741, 26.825124], [8.080845, 9.732282, 1.171854], [1.408092, 7.073894, 26.839852], [0.749481, 2.105907, 1.159146], [2.868053, 9.599207, 26.83786], [2.221505, 4.652288, 1.194995], [4.342495, 12.149384, 26.834923], [3.684075, 7.195319, 1.170644], [4.346168, 7.063703, 26.826334], [3.687748, 2.109639, 1.162055], [5.808738, 9.606734, 26.801983], [5.16219, 4.659815, 1.159118], [7.280762, 12.153115, 26.837832], [6.622151, 7.185128, 1.157126], [2.199771, 8.019809, 3.493937], [8.022705, 9.727936, 5.802122], [2.225766, 2.913264, 3.530079], [0.796352, 2.047722, 5.802736], [3.72193, 5.521559, 3.531079], [2.224185, 4.649041, 5.706595], [5.160445, 8.040051, 3.506627], [3.654161, 7.269223, 5.785087], [5.148085, 2.986671, 3.493986], [5.245414, 9.725786, 5.786325], [6.652191, 5.488178, 3.492909], [5.190019, 4.713587, 5.803535], [8.055962, 8.053489, 3.530628], [6.578311, 7.119883, 5.78481], [1.196551, 5.907739, 19.784879], [6.871194, 8.244237, 17.512423], [3.976363, 4.930169, 19.78408], [2.26679, 4.645786, 17.474254], [0.855242, 8.858607, 19.767669], [6.449977, 11.221532, 17.511423], [3.433357, 7.825809, 19.783466], [1.798564, 7.526868, 17.47533], [6.159613, 6.646559, 19.766432], [4.530526, 6.489388, 17.475281], [3.060123, 10.783664, 19.766154], [-0.06554, 2.829856, 17.487971], [5.804268, 9.610326, 19.68794], [4.085717, 9.368309, 17.511972], [1.190667, 5.967999, 15.140462], [6.839576, 8.291023, 12.856516], [3.911244, 4.893536, 15.140491], [2.229669, 4.650717, 12.820639], [8.1058, 11.425136, 15.143399], [6.421177, 11.177827, 12.858508], [3.485732, 7.800195, 15.153199], [1.815423, 7.554941, 12.844989], [6.21482, 6.704081, 15.151989], [4.544511, 6.458828, 12.843779], [1.609066, 3.081195, 15.13847], [-0.075557, 2.833887, 12.853579], [5.800575, 9.608305, 15.176339], [4.118999, 9.365486, 12.856487], [1.159049, 6.014785, 10.484555], [6.833692, 8.351283, 8.212099], [3.944527, 4.890713, 10.485006], [2.225975, 4.648697, 8.309038], [8.095783, 11.429166, 10.509007], [4.970121, 3.475358, 8.230824], [3.499718, 7.769634, 10.521697], [1.87063, 7.612464, 8.230546], [6.23168, 6.732154, 10.521648], [4.596886, 6.433213, 8.213512], [1.580266, 3.03749, 10.485555], [7.175001, 5.400415, 8.229309], [5.763454, 9.613237, 10.522724], [4.05388, 9.328853, 8.212898]]}}, {"cell": "Σ7(0001) twist boundary with one Cl", "site": "interstitial, 6 neighbours at 2.29–2.30 Å and the next at 3.52", "energy_from_the_grain_eV": -0.273, "k_mesh": [5, 5, 1], "energy_eV": -211448.89094429745, "stress_GPa": [[-0.7162, -0.0004, 0.0303], [-0.0004, -0.7318, -0.0024], [0.0303, -0.0024, -1.4783]], "total_site_moment_bohr_magnetons": 0.0, "start_made_by": "relaxation in the learned potential PET-MAD", "start_angstrom": {"symbols": ["Ti", "Ti", "Ti", "Ti", "Ti", "Ti", "Ti", "Ti", "Ti", "Ti", "Ti", "Ti", "Ti", "Ti", "Ti", "Ti", "Ti", "Ti", "Ti", "Ti", "Ti", "Ti", "Ti", "Ti", "Ti", "Ti", "Ti", "Ti", "Ti", "Ti", "Ti", "Ti", "Ti", "Ti", "Ti", "Ti", "Ti", "Ti", "Ti", "Ti", "Ti", "Ti", "Ti", "Ti", "Ti", "Ti", "Ti", "Ti", "Ti", "Ti", "Ti", "Ti", "Ti", "Ti", "Ti", "Ti", "Ti", "Ti", "Ti", "Ti", "Ti", "Ti", "Ti", "Ti", "Ti", "Ti", "Ti", "Ti", "Ti", "Ti", "Ti", "Ti", "Ti", "Ti", "Ti", "Ti", "Ti", "Ti", "Ti", "Ti", "Ti", "Ti", "Ti", "Ti", "Cl"], "cell": [[7.33775, 2.541871, 0.0], [1.46755, 7.625613, 0.0], [-0.807153, 4.109358, 27.962689]], "positions": [[-0.013181, 4.530282, 22.277121], [5.820255, 6.239509, 24.575826], [1.475238, 7.161203, 22.286865], [-0.046054, 6.22644, 24.525083], [2.83903, 9.565144, 22.272945], [1.3823, 8.778388, 24.577952], [2.752635, 4.550388, 22.289146], [2.873034, 11.287927, 24.576167], [4.37826, 6.961859, 22.286235], [2.864233, 6.227137, 24.558351], [5.801957, 9.617201, 22.291102], [4.320631, 8.7521, 24.526822], [7.243924, 12.204965, 22.278919], [5.79592, 11.33512, 24.527517], [-0.05538, 4.53624, 26.870835], [8.077257, 9.73968, 1.20449], [1.402467, 7.076138, 26.887266], [0.745948, 2.112898, 1.192046], [2.867113, 9.606275, 26.88436], [2.218725, 4.660543, 1.229572], [4.344067, 12.155494, 26.883046], [3.680649, 7.204502, 1.20373], [4.340173, 7.074594, 26.873419], [3.685663, 2.117783, 1.194562], [5.80517, 9.613362, 26.844315], [5.15863, 4.667758, 1.192388], [7.275688, 12.156988, 26.884768], [6.619302, 7.19254, 1.191343], [2.197432, 8.022327, 3.509256], [8.022912, 9.732387, 5.805032], [2.224359, 2.916766, 3.544198], [0.79748, 2.050462, 5.800826], [3.721031, 5.526312, 3.545567], [2.221384, 4.651777, 5.709058], [5.157947, 8.043916, 3.521807], [3.653226, 7.270321, 5.788282], [5.147356, 2.992056, 3.509248], [5.244276, 9.729849, 5.783147], [6.651553, 5.493019, 3.508458], [5.188788, 4.715914, 5.803833], [8.05152, 8.058828, 3.545744], [6.573889, 7.12097, 5.788309], [1.031515, 5.879309, 19.977092], [6.852219, 8.242406, 17.498755], [4.083771, 4.798234, 19.981983], [2.206423, 4.528569, 17.278874], [0.840544, 8.876784, 19.796263], [6.461943, 11.197724, 17.498046], [3.49208, 7.991263, 19.981693], [1.733061, 7.641152, 17.276801], [6.180486, 6.655483, 19.791865], [4.667843, 6.484454, 17.272986], [3.062663, 10.76413, 19.789652], [-0.059963, 2.828784, 17.471502], [5.808654, 9.609965, 19.701113], [4.105339, 9.381644, 17.49857], [1.184271, 5.983458, 15.091755], [6.839963, 8.307854, 12.804568], [3.906372, 4.873253, 15.089384], [2.218725, 4.650671, 12.766186], [8.045498, 11.482572, 15.066028], [6.412254, 11.160663, 12.807084], [3.510647, 7.80236, 15.102494], [1.830762, 7.562944, 12.793912], [6.300712, 6.732166, 15.07235], [4.554041, 6.43972, 12.790945], [1.597276, 2.997355, 15.06314], [-0.069804, 2.82869, 12.78537], [5.806637, 9.607165, 15.169065], [4.143401, 9.356731, 12.805722], [1.166506, 6.012642, 10.455385], [6.84377, 8.346477, 8.193997], [3.948871, 4.888089, 10.453151], [2.233606, 4.642959, 8.286102], [8.097778, 11.422946, 10.471751], [4.978606, 3.468641, 8.205501], [3.50727, 7.765265, 10.491384], [1.877974, 7.604249, 8.216658], [6.238672, 6.732367, 10.483983], [4.604565, 6.429675, 8.190707], [1.587631, 3.031554, 10.447735], [7.178949, 5.395748, 8.207581], [5.767157, 9.611136, 10.481891], [4.059623, 9.321633, 8.1885], [2.877772, 6.227936, 18.691365]]}, "relaxed_by_dft_angstrom": {"symbols": ["Ti", "Ti", "Ti", "Ti", "Ti", "Ti", "Ti", "Ti", "Ti", "Ti", "Ti", "Ti", "Ti", "Ti", "Ti", "Ti", "Ti", "Ti", "Ti", "Ti", "Ti", "Ti", "Ti", "Ti", "Ti", "Ti", "Ti", "Ti", "Ti", "Ti", "Ti", "Ti", "Ti", "Ti", "Ti", "Ti", "Ti", "Ti", "Ti", "Ti", "Ti", "Ti", "Ti", "Ti", "Ti", "Ti", "Ti", "Ti", "Ti", "Ti", "Ti", "Ti", "Ti", "Ti", "Ti", "Ti", "Ti", "Ti", "Ti", "Ti", "Ti", "Ti", "Ti", "Ti", "Ti", "Ti", "Ti", "Ti", "Ti", "Ti", "Ti", "Ti", "Ti", "Ti", "Ti", "Ti", "Ti", "Ti", "Ti", "Ti", "Ti", "Ti", "Ti", "Ti", "Cl"], "cell": [[7.33775, 2.541871, 0.0], [1.46755, 7.625613, 0.0], [-0.807153, 4.109358, 27.962689]], "positions": [[0.006849, 4.537607, 22.254973], [5.827251, 6.240044, 24.58072], [1.45158, 7.163305, 22.285807], [-0.038815, 6.217039, 24.538678], [2.841569, 9.547056, 22.25293], [1.380422, 8.775295, 24.582293], [2.765817, 4.527201, 22.284412], [2.879936, 11.280195, 24.580952], [4.392328, 6.981674, 22.286087], [2.867018, 6.22366, 24.543644], [5.804619, 9.614118, 22.317592], [4.31753, 8.749863, 24.538148], [7.230469, 12.21358, 22.252715], [5.804151, 11.33809, 24.538476], [-0.054709, 4.532618, 26.865248], [8.078079, 9.737663, 1.202231], [1.405304, 7.076574, 26.882419], [0.747455, 2.110015, 1.193561], [2.866396, 9.606575, 26.87894], [2.21802, 4.656196, 1.227804], [4.343962, 12.154946, 26.876864], [3.680709, 7.201547, 1.201328], [4.342059, 7.071044, 26.867484], [3.685712, 2.115062, 1.192106], [5.806119, 9.612469, 26.847439], [5.15825, 4.664331, 1.192124], [7.280027, 12.154908, 26.878424], [6.61888, 7.190986, 1.191387], [2.19521, 8.023508, 3.508126], [8.01926, 9.731282, 5.80416], [2.223416, 2.915791, 3.542076], [0.793838, 2.052088, 5.807911], [3.718452, 5.527462, 3.539968], [2.219842, 4.6543, 5.70508], [5.158252, 8.044233, 3.52261], [3.651398, 7.275933, 5.785065], [5.144221, 2.992486, 3.506335], [5.245121, 9.72894, 5.784182], [6.651623, 5.493948, 3.508798], [5.183378, 4.71966, 5.802561], [8.0509, 8.058639, 3.541138], [6.571064, 7.122572, 5.788195], [1.027137, 5.858892, 20.000273], [6.835742, 8.255972, 17.460969], [4.108206, 4.807868, 19.998025], [2.196445, 4.525616, 17.2818], [0.842518, 8.852743, 19.850417], [6.457783, 11.181908, 17.45907], [3.479622, 8.003347, 19.997574], [1.731113, 7.644258, 17.273884], [6.162237, 6.665047, 19.848381], [4.671341, 6.482249, 17.27335], [3.075913, 10.777385, 19.850037], [-0.061053, 2.82794, 17.479747], [5.807711, 9.613204, 19.736896], [4.119339, 9.394276, 17.461712], [1.164542, 5.980932, 15.096171], [6.845558, 8.305543, 12.784481], [3.909424, 4.849355, 15.095998], [2.2224, 4.649573, 12.769307], [8.044902, 11.487551, 15.070189], [6.407886, 11.169702, 12.786077], [3.521538, 7.82111, 15.109302], [1.825608, 7.560721, 12.798588], [6.304138, 6.722839, 15.077109], [4.550111, 6.446003, 12.796184], [1.59072, 2.997756, 15.067314], [-0.07142, 2.832545, 12.776429], [5.808272, 9.605653, 15.136766], [4.136331, 9.355261, 12.785581], [1.175508, 6.009812, 10.454746], [6.848205, 8.34793, 8.190218], [3.947617, 4.8944, 10.453624], [2.238472, 4.644269, 8.278033], [8.106468, 11.41107, 10.473834], [4.984175, 3.474286, 8.203861], [3.500558, 7.762571, 10.492975], [1.877418, 7.608242, 8.204882], [6.222779, 6.733876, 10.489812], [4.602796, 6.433181, 8.18513], [1.595515, 3.049428, 10.45365], [7.181087, 5.400399, 8.218625], [5.768843, 9.613202, 10.474636], [4.056021, 9.326645, 8.188738], [2.870402, 6.225121, 18.672456]]}}, {"cell": "Σ7(0001) twist boundary with one Cl", "site": "interstitial, 6 neighbours at 2.29–2.30 Å and the next at 3.60", "energy_from_the_grain_eV": -0.24, "k_mesh": [5, 5, 1], "energy_eV": -211448.84011430026, "stress_GPa": [[-0.7227, -0.0726, 0.1079], [-0.0726, -0.8076, 0.0731], [0.1079, 0.0731, -1.7067]], "total_site_moment_bohr_magnetons": 0.0, "start_made_by": "relaxation in the learned potential PET-MAD", "start_angstrom": {"symbols": ["Ti", "Ti", "Ti", "Ti", "Ti", "Ti", "Ti", "Ti", "Ti", "Ti", "Ti", "Ti", "Ti", "Ti", "Ti", "Ti", "Ti", "Ti", "Ti", "Ti", "Ti", "Ti", "Ti", "Ti", "Ti", "Ti", "Ti", "Ti", "Ti", "Ti", "Ti", "Ti", "Ti", "Ti", "Ti", "Ti", "Ti", "Ti", "Ti", "Ti", "Ti", "Ti", "Ti", "Ti", "Ti", "Ti", "Ti", "Ti", "Ti", "Ti", "Ti", "Ti", "Ti", "Ti", "Ti", "Ti", "Ti", "Ti", "Ti", "Ti", "Ti", "Ti", "Ti", "Ti", "Ti", "Ti", "Ti", "Ti", "Ti", "Ti", "Ti", "Ti", "Ti", "Ti", "Ti", "Ti", "Ti", "Ti", "Ti", "Ti", "Ti", "Ti", "Ti", "Ti", "Cl"], "cell": [[7.33775, 2.541871, 0.0], [1.46755, 7.625613, 0.0], [-0.807153, 4.109358, 27.962689]], "positions": [[-0.055957, 4.527061, 22.150309], [5.784249, 6.229061, 24.502788], [1.38935, 7.136897, 22.195403], [-0.188798, 6.293377, 24.284165], [2.771617, 9.498163, 22.100582], [1.361076, 8.803732, 24.512681], [2.760937, 4.55899, 22.136785], [2.862367, 11.15721, 24.29939], [4.403214, 7.011213, 22.110524], [2.972853, 6.290078, 24.296289], [5.686462, 9.680836, 22.178665], [4.273927, 8.742873, 24.406767], [7.194861, 12.193559, 22.220626], [5.786895, 11.337385, 24.460259], [-0.195261, 4.44973, 27.040937], [7.966263, 9.711079, 1.273651], [1.372864, 7.217631, 27.062719], [0.702045, 2.103971, 1.228212], [2.84813, 9.586777, 26.852124], [2.213967, 4.759451, 1.295946], [4.441907, 12.088812, 27.057317], [3.675837, 7.195177, 1.237907], [4.338487, 7.091201, 26.84105], [3.665735, 2.137754, 1.228768], [5.753017, 9.621694, 26.817424], [5.131551, 4.670775, 1.175243], [7.246659, 12.155345, 26.897363], [6.670536, 7.130408, 1.259584], [2.186432, 8.006917, 3.562168], [8.011647, 9.737371, 5.858747], [2.189971, 2.918065, 3.59412], [0.786977, 2.047312, 5.849225], [3.725962, 5.527928, 3.596732], [2.209973, 4.650834, 5.760136], [5.150018, 8.059288, 3.574367], [3.644866, 7.267459, 5.831371], [5.116604, 3.013816, 3.55985], [5.230243, 9.730131, 5.827165], [6.619693, 5.473429, 3.562016], [5.175687, 4.715555, 5.857744], [8.030737, 8.058419, 3.619008], [6.557976, 7.119217, 5.846239], [1.253491, 5.909685, 19.73646], [6.917748, 8.230225, 17.468601], [4.012339, 4.916301, 19.741847], [2.305519, 4.648672, 17.435035], [0.888414, 8.864527, 19.766782], [6.487017, 11.223745, 17.472601], [3.47284, 7.837673, 19.695677], [1.82559, 7.528127, 17.446574], [6.225992, 6.630746, 19.695974], [4.568813, 6.484676, 17.439833], [3.136582, 10.75909, 19.675018], [-0.029142, 2.814896, 17.452101], [5.855058, 9.590951, 19.60837], [4.132141, 9.36413, 17.449301], [1.226836, 5.967522, 15.117327], [6.865002, 8.288017, 12.852489], [3.944801, 4.888854, 15.118682], [2.255433, 4.647143, 12.813442], [8.139639, 11.423341, 15.125259], [6.447614, 11.175537, 12.851916], [3.515775, 7.795869, 15.126521], [1.840351, 7.553814, 12.841751], [6.245042, 6.701854, 15.129083], [4.567523, 6.456503, 12.838772], [1.639223, 3.083745, 15.110207], [-0.051156, 2.830802, 12.848641], [5.838686, 9.607575, 15.148716], [4.143891, 9.363117, 12.849404], [1.179332, 6.012555, 10.500727], [6.852097, 8.34621, 8.250322], [3.965867, 4.889105, 10.497822], [2.245117, 4.646877, 8.335224], [8.113432, 11.426287, 10.522171], [4.986594, 3.465016, 8.255563], [3.518264, 7.768028, 10.53317], [1.881945, 7.60693, 8.264625], [6.250589, 6.73112, 10.536996], [4.611545, 6.435059, 8.239522], [1.597423, 3.035012, 10.496787], [7.186113, 5.398974, 8.262937], [5.779851, 9.612383, 10.532767], [4.066133, 9.325215, 8.239055], [1.381031, 5.384497, 25.660872]]}, "relaxed_by_dft_angstrom": {"symbols": ["Ti", "Ti", "Ti", "Ti", "Ti", "Ti", "Ti", "Ti", "Ti", "Ti", "Ti", "Ti", "Ti", "Ti", "Ti", "Ti", "Ti", "Ti", "Ti", "Ti", "Ti", "Ti", "Ti", "Ti", "Ti", "Ti", "Ti", "Ti", "Ti", "Ti", "Ti", "Ti", "Ti", "Ti", "Ti", "Ti", "Ti", "Ti", "Ti", "Ti", "Ti", "Ti", "Ti", "Ti", "Ti", "Ti", "Ti", "Ti", "Ti", "Ti", "Ti", "Ti", "Ti", "Ti", "Ti", "Ti", "Ti", "Ti", "Ti", "Ti", "Ti", "Ti", "Ti", "Ti", "Ti", "Ti", "Ti", "Ti", "Ti", "Ti", "Ti", "Ti", "Ti", "Ti", "Ti", "Ti", "Ti", "Ti", "Ti", "Ti", "Ti", "Ti", "Ti", "Ti", "Cl"], "cell": [[7.33775, 2.541871, 0.0], [1.46755, 7.625613, 0.0], [-0.807153, 4.109358, 27.962689]], "positions": [[-0.067654, 4.501367, 22.144664], [5.784616, 6.227642, 24.472811], [1.407894, 7.15569, 22.159398], [-0.177338, 6.288746, 24.281209], [2.789296, 9.481456, 22.073341], [1.37184, 8.781099, 24.493599], [2.784022, 4.531894, 22.149622], [2.870715, 11.148591, 24.306303], [4.398474, 6.998031, 22.084106], [2.981152, 6.30403, 24.320512], [5.699077, 9.655955, 22.157616], [4.312849, 8.735224, 24.382785], [7.19609, 12.1791, 22.194545], [5.792242, 11.314403, 24.448505], [-0.202788, 4.434932, 27.040708], [7.966167, 9.695355, 1.285507], [1.360835, 7.206338, 27.059167], [0.684635, 2.097981, 1.232693], [2.848695, 9.586543, 26.867183], [2.212992, 4.750815, 1.310701], [4.448168, 12.087247, 27.058783], [3.677496, 7.167375, 1.241269], [4.325384, 7.082168, 26.862205], [3.68514, 2.14592, 1.238869], [5.765547, 9.606813, 26.837334], [5.135787, 4.66713, 1.202312], [7.248909, 12.147535, 26.911872], [6.681358, 7.120545, 1.281989], [2.18276, 8.007536, 3.561178], [8.005688, 9.750734, 5.866665], [2.189765, 2.919841, 3.590142], [0.788648, 2.047043, 5.849122], [3.733472, 5.538148, 3.603184], [2.209462, 4.652574, 5.758518], [5.14787, 8.065117, 3.575986], [3.635915, 7.280972, 5.84042], [5.111796, 3.022197, 3.567783], [5.229108, 9.732047, 5.828973], [6.626213, 5.470691, 3.571271], [5.17151, 4.726301, 5.873983], [8.028588, 8.068099, 3.628717], [6.546956, 7.115767, 5.847568], [1.247331, 5.927532, 19.71998], [6.91087, 8.240208, 17.462296], [4.006405, 4.940298, 19.756636], [2.306218, 4.658519, 17.438596], [0.882051, 8.873636, 19.752569], [6.482396, 11.238729, 17.467289], [3.459003, 7.861511, 19.690845], [1.81463, 7.541042, 17.436859], [6.215022, 6.651979, 19.695913], [4.562967, 6.493905, 17.439659], [3.113991, 10.783447, 19.685011], [-0.036653, 2.824402, 17.449958], [5.838439, 9.61448, 19.601809], [4.122304, 9.376138, 17.439444], [1.221144, 5.970179, 15.111556], [6.863146, 8.289657, 12.850612], [3.938023, 4.893095, 15.12056], [2.255421, 4.64822, 12.810925], [8.13311, 11.42927, 15.125213], [6.446961, 11.17651, 12.849714], [3.509961, 7.798603, 15.128025], [1.840251, 7.556169, 12.83795], [6.23557, 6.705427, 15.129926], [4.567555, 6.457093, 12.837762], [1.632225, 3.091499, 15.111322], [-0.051216, 2.834202, 12.846662], [5.836045, 9.614074, 15.14957], [4.144246, 9.364872, 12.84965], [1.181746, 6.01157, 10.501239], [6.856812, 8.345739, 8.246304], [3.968071, 4.886683, 10.501448], [2.248617, 4.640945, 8.336092], [8.11391, 11.427278, 10.521791], [4.991008, 3.459558, 8.254933], [3.523751, 7.765946, 10.536024], [1.886697, 7.609369, 8.263228], [6.256969, 6.73038, 10.537844], [4.616548, 6.428932, 8.24207], [1.60217, 3.029303, 10.497645], [7.185274, 5.395074, 8.25815], [5.782119, 9.610177, 10.532611], [4.070547, 9.320357, 8.234938], [1.386967, 5.363389, 25.683564]]}}, {"cell": "Σ7(0001) twist boundary with one Cl", "site": "interstitial, with like sites only 2.94 Å apart, 6 neighbours at 2.28–2.30 Å and the next at 3.58", "energy_from_the_grain_eV": -0.079, "k_mesh": [5, 5, 1], "energy_eV": -211448.6904574999, "stress_GPa": [[-0.7332, 0.0119, 0.0093], [0.0119, -0.8482, -0.022], [0.0093, -0.022, -1.564]], "total_site_moment_bohr_magnetons": 0.0, "start_made_by": "relaxation in the learned potential PET-MAD", "start_angstrom": {"symbols": ["Ti", "Ti", "Ti", "Ti", "Ti", "Ti", "Ti", "Ti", "Ti", "Ti", "Ti", "Ti", "Ti", "Ti", "Ti", "Ti", "Ti", "Ti", "Ti", "Ti", "Ti", "Ti", "Ti", "Ti", "Ti", "Ti", "Ti", "Ti", "Ti", "Ti", "Ti", "Ti", "Ti", "Ti", "Ti", "Ti", "Ti", "Ti", "Ti", "Ti", "Ti", "Ti", "Ti", "Ti", "Ti", "Ti", "Ti", "Ti", "Ti", "Ti", "Ti", "Ti", "Ti", "Ti", "Ti", "Ti", "Ti", "Ti", "Ti", "Ti", "Ti", "Ti", "Ti", "Ti", "Ti", "Ti", "Ti", "Ti", "Ti", "Ti", "Ti", "Ti", "Ti", "Ti", "Ti", "Ti", "Ti", "Ti", "Ti", "Ti", "Ti", "Ti", "Ti", "Ti", "Cl"], "cell": [[7.33775, 2.541871, 0.0], [1.46755, 7.625613, 0.0], [-0.807153, 4.109358, 27.962689]], "positions": [[0.022961, 4.515799, 22.226993], [5.844733, 6.227568, 24.532047], [1.47727, 7.133009, 22.234757], [-0.009382, 6.195287, 24.49104], [2.866222, 9.526763, 22.257414], [1.385137, 8.757479, 24.531305], [2.803767, 4.522572, 22.268225], [2.893222, 11.263109, 24.539759], [4.396168, 6.980198, 22.2598], [2.877249, 6.215682, 24.522872], [5.828169, 9.603098, 22.32733], [4.327923, 8.729394, 24.502808], [7.257186, 12.202997, 22.233555], [5.816833, 11.341875, 24.494469], [-0.043314, 4.518299, 26.834969], [8.087261, 9.719866, 1.170426], [1.417899, 7.061093, 26.850413], [0.754402, 2.096275, 1.157276], [2.877324, 9.586534, 26.851725], [2.227089, 4.638827, 1.193501], [4.352157, 12.138706, 26.848473], [3.688774, 7.186479, 1.166492], [4.35654, 7.050805, 26.84073], [3.693206, 2.100034, 1.162643], [5.820479, 9.59836, 26.811793], [5.170889, 4.649311, 1.155099], [7.292217, 12.14268, 26.849904], [6.627045, 7.175028, 1.154297], [2.19994, 8.007848, 3.471663], [8.022447, 9.707539, 5.771688], [2.22936, 2.891002, 3.51412], [0.791302, 2.030502, 5.777185], [3.722724, 5.50459, 3.504431], [2.224881, 4.625686, 5.6742], [5.167444, 8.025465, 3.486321], [3.653458, 7.245858, 5.727217], [5.150243, 2.972256, 3.475404], [5.254855, 9.70432, 5.765852], [6.658012, 5.476151, 3.474533], [5.189893, 4.699801, 5.754698], [8.060463, 8.037444, 3.509848], [6.581976, 7.103531, 5.759739], [1.161829, 5.904405, 19.831318], [6.823856, 8.270182, 17.569381], [3.97803, 4.964088, 19.846661], [2.331527, 4.58041, 17.579608], [0.865924, 8.871358, 19.812396], [6.447577, 11.268666, 17.572982], [3.421935, 7.811606, 19.865099], [1.80718, 7.521335, 17.538045], [6.129851, 6.691127, 19.818733], [4.509626, 6.505469, 17.4896], [3.031271, 10.800924, 19.880008], [-0.059181, 2.956643, 17.579541], [5.777737, 9.661256, 19.745992], [3.962935, 9.348241, 17.615002], [1.262744, 5.863414, 15.366911], [6.778833, 8.175564, 12.657824], [3.892177, 4.9388, 15.160109], [2.238397, 4.644538, 12.81152], [8.165348, 11.568909, 15.365436], [6.330038, 11.310649, 12.659093], [3.504225, 7.81838, 15.173043], [1.944183, 7.582453, 12.651153], [6.188478, 6.701446, 15.170306], [4.536839, 6.47492, 12.788346], [1.604735, 3.100761, 15.198456], [-0.068626, 2.863661, 12.8514], [5.648367, 9.61957, 15.402004], [4.089958, 9.375852, 12.850931], [1.156688, 6.012102, 10.437568], [6.826303, 8.367567, 8.154897], [3.881895, 4.955249, 10.396153], [2.212854, 4.648627, 8.251941], [8.10158, 11.443133, 10.463224], [4.991844, 3.48359, 8.167339], [3.567561, 7.820543, 10.436622], [1.888822, 7.60344, 8.172102], [6.213357, 6.66408, 10.438331], [4.602771, 6.448434, 8.12736], [1.579972, 3.056021, 10.486083], [7.206345, 5.398109, 8.192113], [5.75039, 9.640581, 10.476506], [4.057666, 9.362647, 8.170877], [7.464887, 9.869797, 14.019756]]}, "relaxed_by_dft_angstrom": {"symbols": ["Ti", "Ti", "Ti", "Ti", "Ti", "Ti", "Ti", "Ti", "Ti", "Ti", "Ti", "Ti", "Ti", "Ti", "Ti", "Ti", "Ti", "Ti", "Ti", "Ti", "Ti", "Ti", "Ti", "Ti", "Ti", "Ti", "Ti", "Ti", "Ti", "Ti", "Ti", "Ti", "Ti", "Ti", "Ti", "Ti", "Ti", "Ti", "Ti", "Ti", "Ti", "Ti", "Ti", "Ti", "Ti", "Ti", "Ti", "Ti", "Ti", "Ti", "Ti", "Ti", "Ti", "Ti", "Ti", "Ti", "Ti", "Ti", "Ti", "Ti", "Ti", "Ti", "Ti", "Ti", "Ti", "Ti", "Ti", "Ti", "Ti", "Ti", "Ti", "Ti", "Ti", "Ti", "Ti", "Ti", "Ti", "Ti", "Ti", "Ti", "Ti", "Ti", "Ti", "Ti", "Cl"], "cell": [[7.33775, 2.541871, 0.0], [1.46755, 7.625613, 0.0], [-0.807153, 4.109358, 27.962689]], "positions": [[0.011749, 4.528381, 22.241369], [5.844352, 6.225798, 24.536811], [1.462472, 7.143984, 22.236365], [-0.018153, 6.202925, 24.4913], [2.853505, 9.529635, 22.257439], [1.381965, 8.759065, 24.534118], [2.784208, 4.537506, 22.257436], [2.89247, 11.264079, 24.539834], [4.387877, 6.982578, 22.266069], [2.86745, 6.218716, 24.517096], [5.811973, 9.6126, 22.319244], [4.328209, 8.734192, 24.501319], [7.246633, 12.206447, 22.226395], [5.814268, 11.34489, 24.490951], [-0.043956, 4.520947, 26.835831], [8.087873, 9.722149, 1.169787], [1.414875, 7.063206, 26.850384], [0.755509, 2.0965, 1.154926], [2.875051, 9.588547, 26.852187], [2.227348, 4.640618, 1.192182], [4.351956, 12.141207, 26.845799], [3.689237, 7.189028, 1.164742], [4.355407, 7.053891, 26.836485], [3.697948, 2.101596, 1.158499], [5.818991, 9.601976, 26.808049], [5.172558, 4.648587, 1.152914], [7.289927, 12.143482, 26.850087], [6.627292, 7.174759, 1.151866], [2.198938, 8.007381, 3.474086], [8.024635, 9.710475, 5.786418], [2.23434, 2.895436, 3.504525], [0.797821, 2.037601, 5.766363], [3.72927, 5.508946, 3.49858], [2.22659, 4.632707, 5.662115], [5.168952, 8.029748, 3.487075], [3.655851, 7.25523, 5.731125], [5.155301, 2.974875, 3.475742], [5.254572, 9.71047, 5.759535], [6.662844, 5.482622, 3.469315], [5.191344, 4.7006, 5.757341], [8.059228, 8.045914, 3.505936], [6.584675, 7.109257, 5.754745], [1.17538, 5.895098, 19.842173], [6.854076, 8.224342, 17.578212], [3.990489, 4.958896, 19.860613], [2.346057, 4.578115, 17.581891], [0.879899, 8.862996, 19.812442], [6.460743, 11.297978, 17.569614], [3.418729, 7.805511, 19.872444], [1.819152, 7.493938, 17.534682], [6.120896, 6.671048, 19.844944], [4.524707, 6.519599, 17.50776], [3.032453, 10.808306, 19.88908], [-0.040611, 2.949775, 17.593316], [5.789189, 9.651278, 19.723243], [3.9545, 9.340851, 17.622149], [1.274375, 5.85347, 15.354283], [6.773171, 8.172891, 12.64702], [3.914885, 4.920808, 15.198064], [2.223155, 4.661514, 12.771793], [8.195667, 11.559434, 15.371233], [6.329996, 11.311362, 12.654891], [3.500338, 7.810242, 15.20316], [1.927667, 7.582952, 12.653963], [6.206879, 6.701093, 15.204359], [4.529404, 6.472043, 12.760197], [1.621919, 3.094051, 15.233146], [-0.078699, 2.854506, 12.814648], [5.670285, 9.605861, 15.445108], [4.100288, 9.38503, 12.823425], [1.17563, 5.988207, 10.436846], [6.821565, 8.373839, 8.158452], [3.867189, 4.952472, 10.388717], [2.191409, 4.64483, 8.229672], [8.11326, 11.467658, 10.46217], [4.975887, 3.487634, 8.177263], [3.573157, 7.815452, 10.439516], [1.875593, 7.603779, 8.190963], [6.207477, 6.659207, 10.423694], [4.584906, 6.441831, 8.121078], [1.574252, 3.064141, 10.469181], [7.193307, 5.391165, 8.166793], [5.729605, 9.641419, 10.482139], [4.047494, 9.360466, 8.161374], [7.446078, 9.864028, 14.030684]]}}, {"cell": "Σ7(0001) twist boundary with one Cl", "site": "in place of one Ti, with the grains slid, 7 neighbours at 2.47–2.75 Å and the next at 3.38", "energy_from_the_grain_eV": 0.204, "k_mesh": [5, 5, 1], "energy_eV": -208944.0951623666, "stress_GPa": [[0.5537, -0.1681, 0.0425], [-0.1681, 0.3678, 0.063], [0.0425, 0.063, 0.2564]], "total_site_moment_bohr_magnetons": 0.0, "start_made_by": "relaxation in the learned potential PET-MAD", "start_angstrom": {"symbols": ["Ti", "Ti", "Ti", "Ti", "Ti", "Ti", "Ti", "Ti", "Ti", "Ti", "Ti", "Ti", "Ti", "Ti", "Ti", "Ti", "Ti", "Ti", "Ti", "Ti", "Ti", "Ti", "Ti", "Ti", "Ti", "Ti", "Ti", "Ti", "Ti", "Ti", "Ti", "Ti", "Ti", "Ti", "Ti", "Ti", "Ti", "Ti", "Ti", "Ti", "Ti", "Ti", "Ti", "Ti", "Ti", "Ti", "Ti", "Ti", "Ti", "Ti", "Ti", "Ti", "Ti", "Ti", "Ti", "Ti", "Ti", "Ti", "Ti", "Ti", "Ti", "Ti", "Ti", "Ti", "Ti", "Ti", "Ti", "Ti", "Ti", "Ti", "Ti", "Cl", "Ti", "Ti", "Ti", "Ti", "Ti", "Ti", "Ti", "Ti", "Ti", "Ti", "Ti", "Ti"], "cell": [[7.33775, 2.541871, 0.0], [1.46755, 7.625613, 0.0], [-0.807153, 4.109358, 27.962689]], "positions": [[-0.089963, 5.077738, 22.157228], [5.913081, 6.76347, 24.505879], [1.55827, 7.538464, 22.21622], [0.03553, 6.772759, 24.470966], [2.959146, 10.21364, 22.283784], [1.488408, 9.310684, 24.48809], [2.914677, 5.172586, 22.235815], [2.946935, 11.904947, 24.48969], [4.51226, 7.670009, 22.247581], [2.98571, 6.814929, 24.52342], [5.941274, 10.2554, 22.192462], [4.430695, 9.35382, 24.477641], [7.362448, 12.61399, 22.190855], [5.889688, 11.909348, 24.500726], [0.038444, 5.108398, 26.832633], [8.193329, 10.307915, 1.182059], [1.498306, 7.642777, 26.841151], [0.817926, 2.686569, 1.163001], [2.953724, 10.186541, 26.836343], [2.303312, 5.244712, 1.19717], [4.443532, 12.726328, 26.856196], [3.790073, 7.798339, 1.187841], [4.447281, 7.658108, 26.83838], [3.78947, 2.687562, 1.174833], [5.905056, 10.196973, 26.830394], [5.249592, 5.255598, 1.167908], [7.369265, 12.727568, 26.849774], [6.719931, 7.781378, 1.230184], [2.323938, 8.611885, 3.507235], [8.144766, 10.386879, 5.782882], [2.32997, 3.5015, 3.450755], [0.891975, 2.75792, 5.695819], [3.794938, 6.078004, 3.492989], [2.325113, 5.251453, 5.768253], [5.274054, 8.589889, 3.604009], [3.7111, 7.682195, 5.801643], [5.257123, 3.577065, 3.470724], [5.206516, 10.317835, 5.746979], [6.731648, 6.149121, 3.5855], [5.374372, 5.181524, 5.783696], [8.120887, 8.634245, 3.595649], [6.743239, 7.771763, 6.247576], [1.193292, 5.488232, 19.773742], [6.796632, 7.710831, 17.475035], [3.873591, 4.303145, 19.808878], [2.163375, 4.102964, 17.487083], [0.586784, 8.401611, 19.732464], [6.305768, 10.624916, 17.48695], [3.336702, 7.153233, 19.817196], [1.702664, 7.018383, 17.467631], [6.134448, 6.242825, 19.749249], [4.443807, 5.903906, 17.489914], [2.974779, 10.132598, 19.658085], [-0.189826, 2.293416, 17.475736], [5.700071, 8.965952, 19.778026], [3.99983, 8.762295, 17.511158], [1.076592, 5.410234, 15.131157], [6.743143, 7.676312, 12.766421], [3.823666, 4.34536, 15.138709], [2.183572, 4.062343, 12.814801], [8.02652, 10.871928, 15.135832], [6.317569, 10.616635, 12.894287], [3.379869, 7.205309, 15.146427], [1.694141, 6.955963, 12.817031], [6.104032, 6.152114, 15.112819], [4.48272, 5.887401, 12.764044], [1.510593, 2.522908, 15.143697], [-0.186718, 2.32213, 12.800702], [5.697595, 9.037696, 15.172499], [3.963346, 8.778272, 12.893106], [1.126803, 5.321303, 10.523921], [6.807086, 8.186246, 8.704963], [3.843496, 4.316471, 10.459802], [2.195661, 3.73158, 8.102579], [8.016362, 10.941224, 10.582815], [4.987789, 3.009588, 8.217744], [3.375942, 7.205932, 10.500355], [1.744662, 6.814421, 8.173112], [6.103005, 6.192787, 10.248895], [4.157531, 5.754848, 8.108808], [1.508861, 2.42772, 10.487228], [7.248264, 4.507567, 8.146581], [5.657725, 9.096902, 10.673225], [4.254042, 8.617287, 8.280411]]}, "relaxed_by_dft_angstrom": {"symbols": ["Ti", "Ti", "Ti", "Ti", "Ti", "Ti", "Ti", "Ti", "Ti", "Ti", "Ti", "Ti", "Ti", "Ti", "Ti", "Ti", "Ti", "Ti", "Ti", "Ti", "Ti", "Ti", "Ti", "Ti", "Ti", "Ti", "Ti", "Ti", "Ti", "Ti", "Ti", "Ti", "Ti", "Ti", "Ti", "Ti", "Ti", "Ti", "Ti", "Ti", "Ti", "Ti", "Ti", "Ti", "Ti", "Ti", "Ti", "Ti", "Ti", "Ti", "Ti", "Ti", "Ti", "Ti", "Ti", "Ti", "Ti", "Ti", "Ti", "Ti", "Ti", "Ti", "Ti", "Ti", "Ti", "Ti", "Ti", "Ti", "Ti", "Ti", "Ti", "Cl", "Ti", "Ti", "Ti", "Ti", "Ti", "Ti", "Ti", "Ti", "Ti", "Ti", "Ti", "Ti"], "cell": [[7.33775, 2.541871, 0.0], [1.46755, 7.625613, 0.0], [-0.807153, 4.109358, 27.962689]], "positions": [[-0.052102, 5.102441, 22.206729], [5.916928, 6.761268, 24.503652], [1.540602, 7.558723, 22.225562], [0.034413, 6.789567, 24.494168], [2.970449, 10.18059, 22.291615], [1.474452, 9.306982, 24.47283], [2.937284, 5.148951, 22.195475], [2.970222, 11.915809, 24.474081], [4.505238, 7.645253, 22.203566], [2.994066, 6.809261, 24.511546], [5.950856, 10.241289, 22.218337], [4.47081, 9.319911, 24.477262], [7.344468, 12.654846, 22.199177], [5.881003, 11.883599, 24.512806], [0.040507, 5.097746, 26.839095], [8.201144, 10.287049, 1.179532], [1.509898, 7.636672, 26.838714], [0.814814, 2.684492, 1.167419], [2.963547, 10.187579, 26.813121], [2.310466, 5.245457, 1.175783], [4.448866, 12.726493, 26.852169], [3.809382, 7.794317, 1.18252], [4.458153, 7.645768, 26.835224], [3.790993, 2.669504, 1.182784], [5.905936, 10.196443, 26.853809], [5.244582, 5.24241, 1.162969], [7.36464, 12.711796, 26.849266], [6.720132, 7.776971, 1.253065], [2.329864, 8.597306, 3.49807], [8.102461, 10.385473, 5.740131], [2.339342, 3.532606, 3.423992], [0.933468, 2.717636, 5.708132], [3.780914, 6.077072, 3.464248], [2.339681, 5.248016, 5.784439], [5.289671, 8.602027, 3.627784], [3.693986, 7.680257, 5.829253], [5.243114, 3.579802, 3.449725], [5.219572, 10.336972, 5.798634], [6.713943, 6.136946, 3.596754], [5.34585, 5.192233, 5.794059], [8.132637, 8.590852, 3.592999], [6.731539, 7.730497, 6.276258], [1.148034, 5.457329, 19.779288], [6.773653, 7.719262, 17.461822], [3.889258, 4.304816, 19.765516], [2.154018, 4.123693, 17.507826], [0.606113, 8.358527, 19.786003], [6.314874, 10.594623, 17.471095], [3.341528, 7.174491, 19.771549], [1.70197, 7.018442, 17.477466], [6.111133, 6.22577, 19.748384], [4.441731, 5.903238, 17.485447], [2.979382, 10.133315, 19.686125], [-0.210728, 2.269502, 17.502221], [5.710167, 8.984674, 19.791692], [4.045538, 8.773175, 17.504851], [1.074582, 5.412274, 15.143783], [6.748682, 7.663442, 12.753454], [3.822462, 4.338962, 15.149913], [2.192503, 4.041829, 12.83898], [8.023893, 10.865763, 15.153668], [6.32806, 10.640386, 12.870292], [3.381031, 7.197295, 15.150227], [1.709104, 6.956298, 12.804667], [6.096235, 6.146576, 15.122442], [4.470918, 5.908665, 12.745118], [1.499025, 2.519088, 15.181694], [-0.199274, 2.336395, 12.805248], [5.69757, 9.033354, 15.145295], [3.923912, 8.777992, 12.88946], [1.190996, 5.324011, 10.560385], [6.850832, 8.273808, 8.679031], [3.84234, 4.292989, 10.489855], [2.191237, 3.754476, 8.101086], [8.019352, 10.918709, 10.597979], [4.969834, 3.050522, 8.142983], [3.367307, 7.228306, 10.492482], [1.774835, 6.860375, 8.075873], [6.109857, 6.179333, 10.30446], [4.158564, 5.770989, 8.081243], [1.474688, 2.457327, 10.532247], [7.231707, 4.532416, 8.108445], [5.592472, 9.115983, 10.697355], [4.195633, 8.677313, 8.241346]]}}], "run_times": ["r²SCAN lattice constants in the DFT code (2 atoms): 86 s on 16 vCPUs (Intel Xeon).", "r²SCAN equation of state in the DFT code (2 atoms): 23 s on 16 vCPUs (Intel Xeon).", "vibrations with the learned potential PET-MAD (96 atoms): 45 s on 16 vCPUs (AMD EPYC).", "search for sites, and vibrations, with the learned potential PET-MAD, 4 runs (84 to 112 atoms): 163 to 526 s each on 16 vCPUs (AMD EPYC).", "r²SCAN relaxation, 17 runs (84 to 113 atoms): 31 to 1,167 s each on 16 vCPUs (AMD EPYC, Intel Xeon).", "search for the boundary's structure with the learned potential PET-MAD, 3 runs (84 to 112 atoms): 113 to 236 s each on 16 vCPUs (AMD EPYC, Intel Xeon)."]}